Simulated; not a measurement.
{"series": "XPS shifts: single H atoms in oxygen vacancies in amorphous In–Ga–Zn oxide (In:Ga:Zn = 1:2:1)", "what_changes": "the site", "about": "These values are gathered from the members' own records, and the series may have further members that aren't given here. A pair of members is compared in the methods that have both. The methods disagree on it if two put it in opposite orders, each by more than any stated margin, and it's otherwise too close to tell if one is within that margin. Signs are counted likewise. A percentage is null where the mean size is within the margin. Agreement between methods doesn't show that they're right.", "quantities": [{"quantity": "the change from the perfect film in the mean initial-state shift of the O within 4 Å of the defect at charge −1 (with two electrons trapped on metals), in eV", "methods_and_checks": ["Plane-wave PAW DFT in VASP 6.6.1, with the potentials In_d, Ga_d_GW, Zn, O and H, at 450 eV, in a periodic amorphous cell of about 72 metal atoms, made self-consistent at the one k-point (¼, ¼, ¼). Each run begins with a rough one in PBEsol, which in a charged cell gives a BRMIX warning, as it starts from neutral atoms. Every run is a single point at a structure that r²SCAN relaxed in our DFT code, in a cell that a learned potential had quenched. A defect's structure is a minimum from a search about one site. It needn't be the lowest there, nor its charge the stable one. The cell has one defect for about 100 O, and a uniform background cancels any charge. Its O are matched to the perfect film's by the least movement, which also names any vacant site, and a distance from the defect is from the nearest of that site and its H. r²SCAN and LAK are meta-GGAs, and HSE06 is a screened hybrid. A shift is a core electron's binding energy, as XPS sees it, less its element's mean in the perfect cell. An initial-state shift has no hole, and is that of the depth of r²SCAN's 1s level, for the metals too. A shift with the hole comes from the cost in total energy of taking an electron from one atom's O 1s, In 3d, Ga 2p or Zn 2p shell and out of the cell, while the valence electrons relax, without spin, and the atoms and the other core electrons are held. That cost less the 1s level's depth is set against its mean over eight O, or two atoms of that metal, drawn at random from the perfect cell, and the difference is added to the initial-state shift. A defect's cell is aligned with the perfect one on the levels of the half of the atoms that lie furthest from the defect. The atoms described are any hydroxyl's O, the nearest metal to any H on metal and, where electrons are trapped, the nearby metal or pair of metals whose spheres gain most s electrons in r²SCAN. Beside an H, those must also match the metals that hold the electrons in our DFT code. If that leaves no O or no metal, the most changed one is added, which is that within 4 Å whose 1s level the defect moves most, up or down. In, Ga and Zn count as bonded to O within 2.65, 2.35 and 2.5 Å, and to H within 2.45, 2.2 and 2.25, and H to O within 1.3. An initial-state shift can have the wrong sign beside a defect: in our first 450 or so defects, r²SCAN's hole added 0.4 to 1.0 eV at a hydroxyl, and took 0.3 to 1.0 eV from a metal with trapped electrons, 0.2 ± 0.1 from a hydride's metal and 0.1 ± 0.2 from an O beside a vacancy. Beside a charged defect that was alone, with no free carriers, the shifts would be roughly 0.2 eV higher for each positive charge and lower for each negative one, which can be 100% of them, and that isn't added. The few drawn atoms leave the zero of the shifts with a hole unsure by about 0.04 eV, or 8% of a shift of 0.5 eV. In five defects' cells, a cutoff of 600 eV or four k-points moved r²SCAN's shifts by at most 0.01 eV, or 2% of their mean size. Between gases, such shifts were within about 5% of those of PySCF with all electrons, though each metal had only two or three gases. No larger cell was tried, and no second code has repeated a film. Against hydroxyls' measured O 1s shifts in eight crystalline hydroxides and oxyhydroxides, r²SCAN's were 14% (0.16 eV) off on average, mostly too small, which passes our bar of 25%. LAK's and HSE06's were 12% off. In amorphous InGaZnO₄, ZnGa₂O₄ and ZnAl₂O₄, seven separations of O 1s from a metal's line, less the same in that metal's own oxide, were 92% (0.23 eV) off in r²SCAN, which misses that bar, though the sources themselves scatter by 0.1 to 0.3 eV. The shifts of metal–metal bonds in GaSe and InSe had the right sign and were 33% too small, but are too few for a test. No shift at a vacancy or a hydride was checked."], "members": [{"member": "cell 1, site 132", "note": "Its form is of a sort that in HSE06 is almost never as stable as charge +1, except in Ga-rich films with no In."}, {"member": "cell 1, site 136", "note": "Its form is of a sort that in HSE06 is almost never as stable as charge +1, except in Ga-rich films with no In.", "r²SCAN": 0.02}, {"member": "cell 1, site 142", "note": "Its form leaves a lasting rearrangement of the film. Its form lies over another that a wider search found at its site. Its form is of a sort that in HSE06 is almost never as stable as charge +1, except in Ga-rich films with no In.", "r²SCAN": 0.02}, {"member": "cell 2, site 126", "note": "Its form lies over another that a wider search found at its site. Its form is of a sort that in HSE06 is almost never as stable as charge +1, except in Ga-rich films with no In.", "r²SCAN": -0.01}, {"member": "cell 2, site 80", "note": "Its form lies over another that a wider search found at its site. Its form is of a sort that in HSE06 is almost never as stable as charge +1, except in Ga-rich films with no In."}, {"member": "cell 2, site 98", "note": "Its form is shallow in r²SCAN, and may ionise in a larger cell. Its form is of a sort that in HSE06 is almost never as stable as charge +1, except in Ga-rich films with no In.", "r²SCAN": 0.08}, {"member": "cell 3, site 106", "note": "Its form lies over another that a wider search found at its site. Its form is of a sort that in HSE06 is almost never as stable as charge +1, except in Ga-rich films with no In. Its form relaxes to another structure in HSE06.", "r²SCAN": -0.16}, {"member": "cell 3, site 106, from a later search", "note": "Its form lies over another that a wider search found at its site. Its form is of a sort that in HSE06 is almost never as stable as charge +1, except in Ga-rich films with no In.", "r²SCAN": -0.18}, {"member": "cell 3, site 118", "note": "Its form leaves a lasting rearrangement of the film. Its form is of a sort that in HSE06 is almost never as stable as charge +1, except in Ga-rich films with no In.", "r²SCAN": -0.01}, {"member": "cell 3, site 150", "note": "Its form is shallow in r²SCAN, and may ionise in a larger cell. Its form is of a sort that in HSE06 is almost never as stable as charge +1, except in Ga-rich films with no In.", "r²SCAN": 0.04}, {"member": "cell 4, site 139", "note": "Its form is of a sort that in HSE06 is almost never as stable as charge +1, except in Ga-rich films with no In.", "r²SCAN": -0.09}, {"member": "cell 4, site 81", "note": "Its form is shallow in r²SCAN, and may ionise in a larger cell. Its form leaves a lasting rearrangement of the film. Its form is of a sort that in HSE06 is almost never as stable as charge +1, except in Ga-rich films with no In.", "r²SCAN": -0.14}, {"member": "cell 4, site 90", "note": "Its form lies over another that a wider search found at its site. Its form is of a sort that in HSE06 is almost never as stable as charge +1, except in Ga-rich films with no In.", "r²SCAN": 0.04}, {"member": "cell 5, site 151", "note": "Its form leaves a lasting rearrangement of the film. Its form is of a sort that in HSE06 is almost never as stable as charge +1, except in Ga-rich films with no In.", "r²SCAN": -0.01}, {"member": "cell 5, site 157", "note": "Its form is shallow in r²SCAN, and may ionise in a larger cell. Its form lies over another that a wider search found at its site. Its form is of a sort that in HSE06 is almost never as stable as charge +1, except in Ga-rich films with no In.", "r²SCAN": -0.1}, {"member": "cell 5, site 163", "note": "Its form is shallow in r²SCAN, and may ionise in a larger cell. Its form lies over another that a wider search found at its site. Its form is of a sort that in HSE06 is almost never as stable as charge +1, except in Ga-rich films with no In.", "r²SCAN": -0.14}, {"member": "cell 5, site 163, from a later search", "note": "Its form lies over another that a wider search found at its site. Its form is of a sort that in HSE06 is almost never as stable as charge +1, except in Ga-rich films with no In.", "r²SCAN": -0.26}, {"member": "cell 6, site 119", "note": "Its form is of a sort that in HSE06 is almost never as stable as charge +1, except in Ga-rich films with no In.", "r²SCAN": -0.27}, {"member": "cell 6, site 138", "note": "Its form is shallow in r²SCAN, and may ionise in a larger cell. Its form leaves a lasting rearrangement of the film. Its form is of a sort that in HSE06 is almost never as stable as charge +1, except in Ga-rich films with no In.", "r²SCAN": 0.01}, {"member": "cell 6, site 161", "note": "Its form is shallow in r²SCAN, and may ionise in a larger cell. Its form leaves a lasting rearrangement of the film. Its form lies over another that a wider search found at its site. Its form is of a sort that in HSE06 is almost never as stable as charge +1, except in Ga-rich films with no In.", "r²SCAN": -0.08}, {"member": "cell 6, site 161, from a later search", "note": "Its form is shallow in r²SCAN, and may ionise in a larger cell. Its form is of a sort that in HSE06 is almost never as stable as charge +1, except in Ga-rich films with no In.", "r²SCAN": -0.19}, {"member": "cell 7, site 159", "note": "Its form lies over another that a wider search found at its site. Its form is of a sort that in HSE06 is almost never as stable as charge +1, except in Ga-rich films with no In.", "r²SCAN": -0.2}, {"member": "cell 7, site 159, from a later search", "note": "Its form is shallow in r²SCAN, and may ionise in a larger cell. Its form is of a sort that in HSE06 is almost never as stable as charge +1, except in Ga-rich films with no In.", "r²SCAN": -0.19}, {"member": "cell 7, site 89", "note": "Its form is of a sort that in HSE06 is almost never as stable as charge +1, except in Ga-rich films with no In.", "r²SCAN": -0.07}, {"member": "cell 7, site 97", "note": "Its form lies over another that a wider search found at its site. Its form is of a sort that in HSE06 is almost never as stable as charge +1, except in Ga-rich films with no In.", "r²SCAN": -0.03}, {"member": "cell 8, site 113", "note": "Its form is of a sort that in HSE06 is almost never as stable as charge +1, except in Ga-rich films with no In.", "r²SCAN": -0.14}, {"member": "cell 8, site 122", "note": "Its form leaves a lasting rearrangement of the film. Its form lies over another that a wider search found at its site. Its form is of a sort that in HSE06 is almost never as stable as charge +1, except in Ga-rich films with no In.", "r²SCAN": -0.09}, {"member": "cell 8, site 91", "note": "Its form is of a sort that in HSE06 is almost never as stable as charge +1, except in Ga-rich films with no In.", "r²SCAN": 0.11}]}, {"quantity": "the change from the perfect film in the number of the cell's O with an initial-state shift of over +0.8 eV at charge −1 (with two electrons trapped on metals)", "methods_and_checks": ["Plane-wave PAW DFT in VASP 6.6.1, with the potentials In_d, Ga_d_GW, Zn, O and H, at 450 eV, in a periodic amorphous cell of about 72 metal atoms, made self-consistent at the one k-point (¼, ¼, ¼). Each run begins with a rough one in PBEsol, which in a charged cell gives a BRMIX warning, as it starts from neutral atoms. Every run is a single point at a structure that r²SCAN relaxed in our DFT code, in a cell that a learned potential had quenched. A defect's structure is a minimum from a search about one site. It needn't be the lowest there, nor its charge the stable one. The cell has one defect for about 100 O, and a uniform background cancels any charge. Its O are matched to the perfect film's by the least movement, which also names any vacant site, and a distance from the defect is from the nearest of that site and its H. r²SCAN and LAK are meta-GGAs, and HSE06 is a screened hybrid. A shift is a core electron's binding energy, as XPS sees it, less its element's mean in the perfect cell. An initial-state shift has no hole, and is that of the depth of r²SCAN's 1s level, for the metals too. A shift with the hole comes from the cost in total energy of taking an electron from one atom's O 1s, In 3d, Ga 2p or Zn 2p shell and out of the cell, while the valence electrons relax, without spin, and the atoms and the other core electrons are held. That cost less the 1s level's depth is set against its mean over eight O, or two atoms of that metal, drawn at random from the perfect cell, and the difference is added to the initial-state shift. A defect's cell is aligned with the perfect one on the levels of the half of the atoms that lie furthest from the defect. The atoms described are any hydroxyl's O, the nearest metal to any H on metal and, where electrons are trapped, the nearby metal or pair of metals whose spheres gain most s electrons in r²SCAN. Beside an H, those must also match the metals that hold the electrons in our DFT code. If that leaves no O or no metal, the most changed one is added, which is that within 4 Å whose 1s level the defect moves most, up or down. In, Ga and Zn count as bonded to O within 2.65, 2.35 and 2.5 Å, and to H within 2.45, 2.2 and 2.25, and H to O within 1.3. An initial-state shift can have the wrong sign beside a defect: in our first 450 or so defects, r²SCAN's hole added 0.4 to 1.0 eV at a hydroxyl, and took 0.3 to 1.0 eV from a metal with trapped electrons, 0.2 ± 0.1 from a hydride's metal and 0.1 ± 0.2 from an O beside a vacancy. Beside a charged defect that was alone, with no free carriers, the shifts would be roughly 0.2 eV higher for each positive charge and lower for each negative one, which can be 100% of them, and that isn't added. The few drawn atoms leave the zero of the shifts with a hole unsure by about 0.04 eV, or 8% of a shift of 0.5 eV. In five defects' cells, a cutoff of 600 eV or four k-points moved r²SCAN's shifts by at most 0.01 eV, or 2% of their mean size. Between gases, such shifts were within about 5% of those of PySCF with all electrons, though each metal had only two or three gases. No larger cell was tried, and no second code has repeated a film. Against hydroxyls' measured O 1s shifts in eight crystalline hydroxides and oxyhydroxides, r²SCAN's were 14% (0.16 eV) off on average, mostly too small, which passes our bar of 25%. LAK's and HSE06's were 12% off. In amorphous InGaZnO₄, ZnGa₂O₄ and ZnAl₂O₄, seven separations of O 1s from a metal's line, less the same in that metal's own oxide, were 92% (0.23 eV) off in r²SCAN, which misses that bar, though the sources themselves scatter by 0.1 to 0.3 eV. The shifts of metal–metal bonds in GaSe and InSe had the right sign and were 33% too small, but are too few for a test. No shift at a vacancy or a hydride was checked."], "members": [{"member": "cell 1, site 132", "note": "Its form is of a sort that in HSE06 is almost never as stable as charge +1, except in Ga-rich films with no In.", "r²SCAN": 1.0}, {"member": "cell 1, site 136", "note": "Its form is of a sort that in HSE06 is almost never as stable as charge +1, except in Ga-rich films with no In.", "r²SCAN": 2.0}, {"member": "cell 1, site 142", "note": "Its form leaves a lasting rearrangement of the film. Its form lies over another that a wider search found at its site. Its form is of a sort that in HSE06 is almost never as stable as charge +1, except in Ga-rich films with no In.", "r²SCAN": 3.0}, {"member": "cell 2, site 126", "note": "Its form lies over another that a wider search found at its site. Its form is of a sort that in HSE06 is almost never as stable as charge +1, except in Ga-rich films with no In.", "r²SCAN": 1.0}, {"member": "cell 2, site 80", "note": "Its form lies over another that a wider search found at its site. Its form is of a sort that in HSE06 is almost never as stable as charge +1, except in Ga-rich films with no In.", "r²SCAN": -1.0}, {"member": "cell 2, site 98", "note": "Its form is shallow in r²SCAN, and may ionise in a larger cell. Its form is of a sort that in HSE06 is almost never as stable as charge +1, except in Ga-rich films with no In.", "r²SCAN": 0.0}, {"member": "cell 3, site 106", "note": "Its form lies over another that a wider search found at its site. Its form is of a sort that in HSE06 is almost never as stable as charge +1, except in Ga-rich films with no In. Its form relaxes to another structure in HSE06.", "r²SCAN": 0.0}, {"member": "cell 3, site 106, from a later search", "note": "Its form lies over another that a wider search found at its site. Its form is of a sort that in HSE06 is almost never as stable as charge +1, except in Ga-rich films with no In.", "r²SCAN": 0.0}, {"member": "cell 3, site 118", "note": "Its form leaves a lasting rearrangement of the film. Its form is of a sort that in HSE06 is almost never as stable as charge +1, except in Ga-rich films with no In.", "r²SCAN": -1.0}, {"member": "cell 3, site 150", "note": "Its form is shallow in r²SCAN, and may ionise in a larger cell. Its form is of a sort that in HSE06 is almost never as stable as charge +1, except in Ga-rich films with no In.", "r²SCAN": 1.0}, {"member": "cell 4, site 139", "note": "Its form is of a sort that in HSE06 is almost never as stable as charge +1, except in Ga-rich films with no In.", "r²SCAN": 0.0}, {"member": "cell 4, site 81", "note": "Its form is shallow in r²SCAN, and may ionise in a larger cell. Its form leaves a lasting rearrangement of the film. Its form is of a sort that in HSE06 is almost never as stable as charge +1, except in Ga-rich films with no In.", "r²SCAN": 0.0}, {"member": "cell 4, site 90", "note": "Its form lies over another that a wider search found at its site. Its form is of a sort that in HSE06 is almost never as stable as charge +1, except in Ga-rich films with no In.", "r²SCAN": 0.0}, {"member": "cell 5, site 151", "note": "Its form leaves a lasting rearrangement of the film. Its form is of a sort that in HSE06 is almost never as stable as charge +1, except in Ga-rich films with no In.", "r²SCAN": -1.0}, {"member": "cell 5, site 157", "note": "Its form is shallow in r²SCAN, and may ionise in a larger cell. Its form lies over another that a wider search found at its site. Its form is of a sort that in HSE06 is almost never as stable as charge +1, except in Ga-rich films with no In.", "r²SCAN": -2.0}, {"member": "cell 5, site 163", "note": "Its form is shallow in r²SCAN, and may ionise in a larger cell. Its form lies over another that a wider search found at its site. Its form is of a sort that in HSE06 is almost never as stable as charge +1, except in Ga-rich films with no In.", "r²SCAN": -1.0}, {"member": "cell 5, site 163, from a later search", "note": "Its form lies over another that a wider search found at its site. Its form is of a sort that in HSE06 is almost never as stable as charge +1, except in Ga-rich films with no In.", "r²SCAN": -1.0}, {"member": "cell 6, site 119", "note": "Its form is of a sort that in HSE06 is almost never as stable as charge +1, except in Ga-rich films with no In.", "r²SCAN": -1.0}, {"member": "cell 6, site 138", "note": "Its form is shallow in r²SCAN, and may ionise in a larger cell. Its form leaves a lasting rearrangement of the film. Its form is of a sort that in HSE06 is almost never as stable as charge +1, except in Ga-rich films with no In.", "r²SCAN": 0.0}, {"member": "cell 6, site 161", "note": "Its form is shallow in r²SCAN, and may ionise in a larger cell. Its form leaves a lasting rearrangement of the film. Its form lies over another that a wider search found at its site. Its form is of a sort that in HSE06 is almost never as stable as charge +1, except in Ga-rich films with no In.", "r²SCAN": -1.0}, {"member": "cell 6, site 161, from a later search", "note": "Its form is shallow in r²SCAN, and may ionise in a larger cell. Its form is of a sort that in HSE06 is almost never as stable as charge +1, except in Ga-rich films with no In.", "r²SCAN": 0.0}, {"member": "cell 7, site 159", "note": "Its form lies over another that a wider search found at its site. Its form is of a sort that in HSE06 is almost never as stable as charge +1, except in Ga-rich films with no In.", "r²SCAN": -1.0}, {"member": "cell 7, site 159, from a later search", "note": "Its form is shallow in r²SCAN, and may ionise in a larger cell. Its form is of a sort that in HSE06 is almost never as stable as charge +1, except in Ga-rich films with no In.", "r²SCAN": -1.0}, {"member": "cell 7, site 89", "note": "Its form is of a sort that in HSE06 is almost never as stable as charge +1, except in Ga-rich films with no In.", "r²SCAN": 1.0}, {"member": "cell 7, site 97", "note": "Its form lies over another that a wider search found at its site. Its form is of a sort that in HSE06 is almost never as stable as charge +1, except in Ga-rich films with no In.", "r²SCAN": -2.0}, {"member": "cell 8, site 113", "note": "Its form is of a sort that in HSE06 is almost never as stable as charge +1, except in Ga-rich films with no In.", "r²SCAN": 0.0}, {"member": "cell 8, site 122", "note": "Its form leaves a lasting rearrangement of the film. Its form lies over another that a wider search found at its site. Its form is of a sort that in HSE06 is almost never as stable as charge +1, except in Ga-rich films with no In.", "r²SCAN": -1.0}, {"member": "cell 8, site 91", "note": "Its form is of a sort that in HSE06 is almost never as stable as charge +1, except in Ga-rich films with no In.", "r²SCAN": 1.0}]}, {"quantity": "the change from the perfect film in the mean initial-state shift of the O within 4 Å of the defect at charge +1, in eV", "methods_and_checks": ["Plane-wave PAW DFT in VASP 6.6.1, with the potentials In_d, Ga_d_GW, Zn, O and H, at 450 eV, in a periodic amorphous cell of about 72 metal atoms, made self-consistent at the one k-point (¼, ¼, ¼). Each run begins with a rough one in PBEsol, which in a charged cell gives a BRMIX warning, as it starts from neutral atoms. Every run is a single point at a structure that r²SCAN relaxed in our DFT code, in a cell that a learned potential had quenched. A defect's structure is a minimum from a search about one site. It needn't be the lowest there, nor its charge the stable one. The cell has one defect for about 100 O, and a uniform background cancels any charge. Its O are matched to the perfect film's by the least movement, which also names any vacant site, and a distance from the defect is from the nearest of that site and its H. r²SCAN and LAK are meta-GGAs, and HSE06 is a screened hybrid. A shift is a core electron's binding energy, as XPS sees it, less its element's mean in the perfect cell. An initial-state shift has no hole, and is that of the depth of r²SCAN's 1s level, for the metals too. A shift with the hole comes from the cost in total energy of taking an electron from one atom's O 1s, In 3d, Ga 2p or Zn 2p shell and out of the cell, while the valence electrons relax, without spin, and the atoms and the other core electrons are held. That cost less the 1s level's depth is set against its mean over eight O, or two atoms of that metal, drawn at random from the perfect cell, and the difference is added to the initial-state shift. A defect's cell is aligned with the perfect one on the levels of the half of the atoms that lie furthest from the defect. The atoms described are any hydroxyl's O, the nearest metal to any H on metal and, where electrons are trapped, the nearby metal or pair of metals whose spheres gain most s electrons in r²SCAN. Beside an H, those must also match the metals that hold the electrons in our DFT code. If that leaves no O or no metal, the most changed one is added, which is that within 4 Å whose 1s level the defect moves most, up or down. In, Ga and Zn count as bonded to O within 2.65, 2.35 and 2.5 Å, and to H within 2.45, 2.2 and 2.25, and H to O within 1.3. An initial-state shift can have the wrong sign beside a defect: in our first 450 or so defects, r²SCAN's hole added 0.4 to 1.0 eV at a hydroxyl, and took 0.3 to 1.0 eV from a metal with trapped electrons, 0.2 ± 0.1 from a hydride's metal and 0.1 ± 0.2 from an O beside a vacancy. Beside a charged defect that was alone, with no free carriers, the shifts would be roughly 0.2 eV higher for each positive charge and lower for each negative one, which can be 100% of them, and that isn't added. The few drawn atoms leave the zero of the shifts with a hole unsure by about 0.04 eV, or 8% of a shift of 0.5 eV. In five defects' cells, a cutoff of 600 eV or four k-points moved r²SCAN's shifts by at most 0.01 eV, or 2% of their mean size. Between gases, such shifts were within about 5% of those of PySCF with all electrons, though each metal had only two or three gases. No larger cell was tried, and no second code has repeated a film. Against hydroxyls' measured O 1s shifts in eight crystalline hydroxides and oxyhydroxides, r²SCAN's were 14% (0.16 eV) off on average, mostly too small, which passes our bar of 25%. LAK's and HSE06's were 12% off. In amorphous InGaZnO₄, ZnGa₂O₄ and ZnAl₂O₄, seven separations of O 1s from a metal's line, less the same in that metal's own oxide, were 92% (0.23 eV) off in r²SCAN, which misses that bar, though the sources themselves scatter by 0.1 to 0.3 eV. The shifts of metal–metal bonds in GaSe and InSe had the right sign and were 33% too small, but are too few for a test. No shift at a vacancy or a hydride was checked."], "members": [{"member": "cell 1, site 132", "r²SCAN": 0.21}, {"member": "cell 1, site 136", "r²SCAN": 0.09}, {"member": "cell 1, site 142", "note": "Its form leaves a lasting rearrangement of the film.", "r²SCAN": 0.0}, {"member": "cell 2, site 126", "r²SCAN": 0.08}, {"member": "cell 2, site 80", "note": "Its form leaves a lasting rearrangement of the film.", "r²SCAN": -0.1}, {"member": "cell 2, site 98", "r²SCAN": 0.19}, {"member": "cell 3, site 106", "r²SCAN": 0.16}, {"member": "cell 3, site 118", "note": "Its form leaves a lasting rearrangement of the film.", "r²SCAN": 0.05}, {"member": "cell 3, site 150", "note": "Its form leaves a lasting rearrangement of the film. Its form lies over another that a wider search found at its site.", "r²SCAN": 0.07}, {"member": "cell 4, site 139", "r²SCAN": 0.02}, {"member": "cell 4, site 81", "note": "Its form leaves a lasting rearrangement of the film.", "r²SCAN": 0.01}, {"member": "cell 4, site 90", "note": "Its form lies over another that a wider search found at its site.", "r²SCAN": 0.2}, {"member": "cell 5, site 151", "r²SCAN": 0.26}, {"member": "cell 5, site 157", "r²SCAN": 0.15}, {"member": "cell 5, site 163", "r²SCAN": 0.07}, {"member": "cell 6, site 119", "r²SCAN": 0.06}, {"member": "cell 6, site 138", "r²SCAN": 0.06}, {"member": "cell 6, site 161", "r²SCAN": 0.16}, {"member": "cell 7, site 159"}, {"member": "cell 7, site 89", "r²SCAN": 0.16}, {"member": "cell 7, site 97", "r²SCAN": -0.01}, {"member": "cell 8, site 113", "note": "Its form leaves a lasting rearrangement of the film."}, {"member": "cell 8, site 122", "r²SCAN": 0.09}, {"member": "cell 8, site 91", "note": "Its form leaves a lasting rearrangement of the film.", "r²SCAN": 0.1}]}, {"quantity": "the change from the perfect film in the number of the cell's O with an initial-state shift of over +0.8 eV at charge +1", "methods_and_checks": ["Plane-wave PAW DFT in VASP 6.6.1, with the potentials In_d, Ga_d_GW, Zn, O and H, at 450 eV, in a periodic amorphous cell of about 72 metal atoms, made self-consistent at the one k-point (¼, ¼, ¼). Each run begins with a rough one in PBEsol, which in a charged cell gives a BRMIX warning, as it starts from neutral atoms. Every run is a single point at a structure that r²SCAN relaxed in our DFT code, in a cell that a learned potential had quenched. A defect's structure is a minimum from a search about one site. It needn't be the lowest there, nor its charge the stable one. The cell has one defect for about 100 O, and a uniform background cancels any charge. Its O are matched to the perfect film's by the least movement, which also names any vacant site, and a distance from the defect is from the nearest of that site and its H. r²SCAN and LAK are meta-GGAs, and HSE06 is a screened hybrid. A shift is a core electron's binding energy, as XPS sees it, less its element's mean in the perfect cell. An initial-state shift has no hole, and is that of the depth of r²SCAN's 1s level, for the metals too. A shift with the hole comes from the cost in total energy of taking an electron from one atom's O 1s, In 3d, Ga 2p or Zn 2p shell and out of the cell, while the valence electrons relax, without spin, and the atoms and the other core electrons are held. That cost less the 1s level's depth is set against its mean over eight O, or two atoms of that metal, drawn at random from the perfect cell, and the difference is added to the initial-state shift. A defect's cell is aligned with the perfect one on the levels of the half of the atoms that lie furthest from the defect. The atoms described are any hydroxyl's O, the nearest metal to any H on metal and, where electrons are trapped, the nearby metal or pair of metals whose spheres gain most s electrons in r²SCAN. Beside an H, those must also match the metals that hold the electrons in our DFT code. If that leaves no O or no metal, the most changed one is added, which is that within 4 Å whose 1s level the defect moves most, up or down. In, Ga and Zn count as bonded to O within 2.65, 2.35 and 2.5 Å, and to H within 2.45, 2.2 and 2.25, and H to O within 1.3. An initial-state shift can have the wrong sign beside a defect: in our first 450 or so defects, r²SCAN's hole added 0.4 to 1.0 eV at a hydroxyl, and took 0.3 to 1.0 eV from a metal with trapped electrons, 0.2 ± 0.1 from a hydride's metal and 0.1 ± 0.2 from an O beside a vacancy. Beside a charged defect that was alone, with no free carriers, the shifts would be roughly 0.2 eV higher for each positive charge and lower for each negative one, which can be 100% of them, and that isn't added. The few drawn atoms leave the zero of the shifts with a hole unsure by about 0.04 eV, or 8% of a shift of 0.5 eV. In five defects' cells, a cutoff of 600 eV or four k-points moved r²SCAN's shifts by at most 0.01 eV, or 2% of their mean size. Between gases, such shifts were within about 5% of those of PySCF with all electrons, though each metal had only two or three gases. No larger cell was tried, and no second code has repeated a film. Against hydroxyls' measured O 1s shifts in eight crystalline hydroxides and oxyhydroxides, r²SCAN's were 14% (0.16 eV) off on average, mostly too small, which passes our bar of 25%. LAK's and HSE06's were 12% off. In amorphous InGaZnO₄, ZnGa₂O₄ and ZnAl₂O₄, seven separations of O 1s from a metal's line, less the same in that metal's own oxide, were 92% (0.23 eV) off in r²SCAN, which misses that bar, though the sources themselves scatter by 0.1 to 0.3 eV. The shifts of metal–metal bonds in GaSe and InSe had the right sign and were 33% too small, but are too few for a test. No shift at a vacancy or a hydride was checked."], "members": [{"member": "cell 1, site 132", "r²SCAN": 1.0}, {"member": "cell 1, site 136", "r²SCAN": 0.0}, {"member": "cell 1, site 142", "note": "Its form leaves a lasting rearrangement of the film.", "r²SCAN": 0.0}, {"member": "cell 2, site 126", "r²SCAN": -1.0}, {"member": "cell 2, site 80", "note": "Its form leaves a lasting rearrangement of the film.", "r²SCAN": -1.0}, {"member": "cell 2, site 98", "r²SCAN": 1.0}, {"member": "cell 3, site 106", "r²SCAN": 1.0}, {"member": "cell 3, site 118", "note": "Its form leaves a lasting rearrangement of the film.", "r²SCAN": -1.0}, {"member": "cell 3, site 150", "note": "Its form leaves a lasting rearrangement of the film. Its form lies over another that a wider search found at its site.", "r²SCAN": 1.0}, {"member": "cell 4, site 139", "r²SCAN": 3.0}, {"member": "cell 4, site 81", "note": "Its form leaves a lasting rearrangement of the film.", "r²SCAN": 4.0}, {"member": "cell 4, site 90", "note": "Its form lies over another that a wider search found at its site.", "r²SCAN": 0.0}, {"member": "cell 5, site 151", "r²SCAN": 0.0}, {"member": "cell 5, site 157", "r²SCAN": 2.0}, {"member": "cell 5, site 163", "r²SCAN": 3.0}, {"member": "cell 6, site 119", "r²SCAN": 0.0}, {"member": "cell 6, site 138", "r²SCAN": -2.0}, {"member": "cell 6, site 161", "r²SCAN": 3.0}, {"member": "cell 7, site 159", "r²SCAN": 0.0}, {"member": "cell 7, site 89", "r²SCAN": -2.0}, {"member": "cell 7, site 97", "r²SCAN": -2.0}, {"member": "cell 8, site 113", "note": "Its form leaves a lasting rearrangement of the film.", "r²SCAN": 2.0}, {"member": "cell 8, site 122", "r²SCAN": 0.0}, {"member": "cell 8, site 91", "note": "Its form leaves a lasting rearrangement of the film.", "r²SCAN": 1.0}]}, {"quantity": "the Ga 2p shift of the nearest metal to an H on metal at charge +1, with the hole, in eV", "methods_and_checks": ["Plane-wave PAW DFT in VASP 6.6.1, with the potentials In_d, Ga_d_GW, Zn, O and H, at 450 eV, in a periodic amorphous cell of about 72 metal atoms, made self-consistent at the one k-point (¼, ¼, ¼). Each run begins with a rough one in PBEsol, which in a charged cell gives a BRMIX warning, as it starts from neutral atoms. Every run is a single point at a structure that r²SCAN relaxed in our DFT code, in a cell that a learned potential had quenched. A defect's structure is a minimum from a search about one site. It needn't be the lowest there, nor its charge the stable one. The cell has one defect for about 100 O, and a uniform background cancels any charge. Its O are matched to the perfect film's by the least movement, which also names any vacant site, and a distance from the defect is from the nearest of that site and its H. r²SCAN and LAK are meta-GGAs, and HSE06 is a screened hybrid. A shift is a core electron's binding energy, as XPS sees it, less its element's mean in the perfect cell. An initial-state shift has no hole, and is that of the depth of r²SCAN's 1s level, for the metals too. A shift with the hole comes from the cost in total energy of taking an electron from one atom's O 1s, In 3d, Ga 2p or Zn 2p shell and out of the cell, while the valence electrons relax, without spin, and the atoms and the other core electrons are held. That cost less the 1s level's depth is set against its mean over eight O, or two atoms of that metal, drawn at random from the perfect cell, and the difference is added to the initial-state shift. A defect's cell is aligned with the perfect one on the levels of the half of the atoms that lie furthest from the defect. The atoms described are any hydroxyl's O, the nearest metal to any H on metal and, where electrons are trapped, the nearby metal or pair of metals whose spheres gain most s electrons in r²SCAN. Beside an H, those must also match the metals that hold the electrons in our DFT code. If that leaves no O or no metal, the most changed one is added, which is that within 4 Å whose 1s level the defect moves most, up or down. In, Ga and Zn count as bonded to O within 2.65, 2.35 and 2.5 Å, and to H within 2.45, 2.2 and 2.25, and H to O within 1.3. An initial-state shift can have the wrong sign beside a defect: in our first 450 or so defects, r²SCAN's hole added 0.4 to 1.0 eV at a hydroxyl, and took 0.3 to 1.0 eV from a metal with trapped electrons, 0.2 ± 0.1 from a hydride's metal and 0.1 ± 0.2 from an O beside a vacancy. Beside a charged defect that was alone, with no free carriers, the shifts would be roughly 0.2 eV higher for each positive charge and lower for each negative one, which can be 100% of them, and that isn't added. The few drawn atoms leave the zero of the shifts with a hole unsure by about 0.04 eV, or 8% of a shift of 0.5 eV. In five defects' cells, a cutoff of 600 eV or four k-points moved r²SCAN's shifts by at most 0.01 eV, or 2% of their mean size. Between gases, such shifts were within about 5% of those of PySCF with all electrons, though each metal had only two or three gases. No larger cell was tried, and no second code has repeated a film. Against hydroxyls' measured O 1s shifts in eight crystalline hydroxides and oxyhydroxides, r²SCAN's were 14% (0.16 eV) off on average, mostly too small, which passes our bar of 25%. LAK's and HSE06's were 12% off. In amorphous InGaZnO₄, ZnGa₂O₄ and ZnAl₂O₄, seven separations of O 1s from a metal's line, less the same in that metal's own oxide, were 92% (0.23 eV) off in r²SCAN, which misses that bar, though the sources themselves scatter by 0.1 to 0.3 eV. The shifts of metal–metal bonds in GaSe and InSe had the right sign and were 33% too small, but are too few for a test. No shift at a vacancy or a hydride was checked."], "members": [{"member": "cell 1, site 132, Ga 20 (3 O and 1 H)", "r²SCAN": 0.04, "LAK": 0.04, "HSE06": 0.02}, {"member": "cell 1, site 136, Ga 45 (4 O and 1 H)", "r²SCAN": -0.33, "LAK": -0.3, "HSE06": -0.37}, {"member": "cell 1, site 142, Ga 33 (3 O and 1 H)", "note": "Its form leaves a lasting rearrangement of the film.", "r²SCAN": 0.15, "LAK": 0.16, "HSE06": 0.18}, {"member": "cell 2, site 80, Ga 39 (3 O and 1 H)", "note": "Its form leaves a lasting rearrangement of the film.", "r²SCAN": -0.01, "LAK": -0.01, "HSE06": 0.0}, {"member": "cell 2, site 98, Ga 20 (3 O and 1 H)", "r²SCAN": 0.07, "LAK": 0.04, "HSE06": 0.08}, {"member": "cell 3, site 106, Ga 22 (3 O and 1 H)", "r²SCAN": -0.08, "LAK": -0.07, "HSE06": -0.1}, {"member": "cell 3, site 118, Ga 49 (3 O and 1 H)", "note": "Its form leaves a lasting rearrangement of the film.", "r²SCAN": -0.03, "LAK": -0.04, "HSE06": -0.02}, {"member": "cell 4, site 139, Ga 29 (3 O and 1 H)", "r²SCAN": 0.19, "LAK": 0.21, "HSE06": 0.16}, {"member": "cell 5, site 151, Ga 44 (3 O and 1 H)", "r²SCAN": 0.37, "LAK": 0.38, "HSE06": 0.37}, {"member": "cell 5, site 163, Ga 42 (3 O and 1 H)", "r²SCAN": 0.22, "LAK": 0.22, "HSE06": 0.21}, {"member": "cell 6, site 119, Ga 25 (3 O and 1 H)", "r²SCAN": -0.06, "LAK": -0.06, "HSE06": -0.11}, {"member": "cell 6, site 138, Ga 26 (3 O and 1 H)", "r²SCAN": -0.14, "HSE06": -0.19}, {"member": "cell 6, site 161, Ga 32 (4 O and 1 H)", "r²SCAN": 0.38, "LAK": 0.43, "HSE06": 0.4}, {"member": "cell 7, site 159, Ga 45 (3 O and 1 H)"}, {"member": "cell 7, site 89, Ga 28 (3 O and 1 H)", "r²SCAN": 0.2, "LAK": 0.18, "HSE06": 0.2}, {"member": "cell 7, site 97, Ga 26 (4 O and 1 H)", "r²SCAN": -0.03, "LAK": 0.0, "HSE06": -0.05}, {"member": "cell 8, site 113, Ga 30 (3 O and 1 H)", "note": "Its form leaves a lasting rearrangement of the film.", "r²SCAN": 0.05, "LAK": 0.02, "HSE06": 0.07}, {"member": "cell 8, site 122, Ga 29 (3 O and 1 H)", "LAK": -0.15, "HSE06": -0.15}]}, {"quantity": "the Ga 2p shift of a metal with a share of the trapped electrons at charge −1 (with two electrons trapped on metals), with the hole, in eV", "methods_and_checks": ["Plane-wave PAW DFT in VASP 6.6.1, with the potentials In_d, Ga_d_GW, Zn, O and H, at 450 eV, in a periodic amorphous cell of about 72 metal atoms, made self-consistent at the one k-point (¼, ¼, ¼). Each run begins with a rough one in PBEsol, which in a charged cell gives a BRMIX warning, as it starts from neutral atoms. Every run is a single point at a structure that r²SCAN relaxed in our DFT code, in a cell that a learned potential had quenched. A defect's structure is a minimum from a search about one site. It needn't be the lowest there, nor its charge the stable one. The cell has one defect for about 100 O, and a uniform background cancels any charge. Its O are matched to the perfect film's by the least movement, which also names any vacant site, and a distance from the defect is from the nearest of that site and its H. r²SCAN and LAK are meta-GGAs, and HSE06 is a screened hybrid. A shift is a core electron's binding energy, as XPS sees it, less its element's mean in the perfect cell. An initial-state shift has no hole, and is that of the depth of r²SCAN's 1s level, for the metals too. A shift with the hole comes from the cost in total energy of taking an electron from one atom's O 1s, In 3d, Ga 2p or Zn 2p shell and out of the cell, while the valence electrons relax, without spin, and the atoms and the other core electrons are held. That cost less the 1s level's depth is set against its mean over eight O, or two atoms of that metal, drawn at random from the perfect cell, and the difference is added to the initial-state shift. A defect's cell is aligned with the perfect one on the levels of the half of the atoms that lie furthest from the defect. The atoms described are any hydroxyl's O, the nearest metal to any H on metal and, where electrons are trapped, the nearby metal or pair of metals whose spheres gain most s electrons in r²SCAN. Beside an H, those must also match the metals that hold the electrons in our DFT code. If that leaves no O or no metal, the most changed one is added, which is that within 4 Å whose 1s level the defect moves most, up or down. In, Ga and Zn count as bonded to O within 2.65, 2.35 and 2.5 Å, and to H within 2.45, 2.2 and 2.25, and H to O within 1.3. An initial-state shift can have the wrong sign beside a defect: in our first 450 or so defects, r²SCAN's hole added 0.4 to 1.0 eV at a hydroxyl, and took 0.3 to 1.0 eV from a metal with trapped electrons, 0.2 ± 0.1 from a hydride's metal and 0.1 ± 0.2 from an O beside a vacancy. Beside a charged defect that was alone, with no free carriers, the shifts would be roughly 0.2 eV higher for each positive charge and lower for each negative one, which can be 100% of them, and that isn't added. The few drawn atoms leave the zero of the shifts with a hole unsure by about 0.04 eV, or 8% of a shift of 0.5 eV. In five defects' cells, a cutoff of 600 eV or four k-points moved r²SCAN's shifts by at most 0.01 eV, or 2% of their mean size. Between gases, such shifts were within about 5% of those of PySCF with all electrons, though each metal had only two or three gases. No larger cell was tried, and no second code has repeated a film. Against hydroxyls' measured O 1s shifts in eight crystalline hydroxides and oxyhydroxides, r²SCAN's were 14% (0.16 eV) off on average, mostly too small, which passes our bar of 25%. LAK's and HSE06's were 12% off. In amorphous InGaZnO₄, ZnGa₂O₄ and ZnAl₂O₄, seven separations of O 1s from a metal's line, less the same in that metal's own oxide, were 92% (0.23 eV) off in r²SCAN, which misses that bar, though the sources themselves scatter by 0.1 to 0.3 eV. The shifts of metal–metal bonds in GaSe and InSe had the right sign and were 33% too small, but are too few for a test. No shift at a vacancy or a hydride was checked."], "members": [{"member": "cell 1, site 132, Ga 20 (3 O)", "note": "Its form is of a sort that in HSE06 is almost never as stable as charge +1, except in Ga-rich films with no In.", "r²SCAN": -0.93, "LAK": -0.99, "HSE06": -1.0}, {"member": "cell 1, site 136, Ga 41 (3 O)", "note": "Its form is of a sort that in HSE06 is almost never as stable as charge +1, except in Ga-rich films with no In.", "r²SCAN": -0.57, "LAK": -0.59, "HSE06": -0.63}, {"member": "cell 2, site 126, Ga 38 (3 O)", "note": "Its form lies over another that a wider search found at its site. Its form is of a sort that in HSE06 is almost never as stable as charge +1, except in Ga-rich films with no In.", "r²SCAN": -0.34, "LAK": -0.4, "HSE06": -0.35}, {"member": "cell 2, site 80, Ga 39 (3 O)", "note": "Its form lies over another that a wider search found at its site. Its form is of a sort that in HSE06 is almost never as stable as charge +1, except in Ga-rich films with no In.", "r²SCAN": -0.5, "LAK": -0.54, "HSE06": -0.51}, {"member": "cell 2, site 98, Ga 40 (3 O)", "note": "Its form is shallow in r²SCAN, and may ionise in a larger cell. Its form is of a sort that in HSE06 is almost never as stable as charge +1, except in Ga-rich films with no In.", "r²SCAN": -1.05, "LAK": -1.17, "HSE06": -1.12}, {"member": "cell 3, site 106, Ga 36 (3 O)", "note": "Its form lies over another that a wider search found at its site. Its form is of a sort that in HSE06 is almost never as stable as charge +1, except in Ga-rich films with no In. Its form relaxes to another structure in HSE06.", "r²SCAN": -0.81, "LAK": -0.83, "HSE06": -0.87}, {"member": "cell 3, site 106, from a later search, Ga 22 (3 O)", "note": "Its form lies over another that a wider search found at its site. Its form is of a sort that in HSE06 is almost never as stable as charge +1, except in Ga-rich films with no In.", "r²SCAN": -0.88, "LAK": -0.91, "HSE06": -0.93}, {"member": "cell 3, site 118, Ga 49 (3 O)", "note": "Its form leaves a lasting rearrangement of the film. Its form is of a sort that in HSE06 is almost never as stable as charge +1, except in Ga-rich films with no In.", "r²SCAN": -0.46, "LAK": -0.51, "HSE06": -0.49}, {"member": "cell 3, site 150, Ga 50 (3 O)", "note": "Its form is shallow in r²SCAN, and may ionise in a larger cell. Its form is of a sort that in HSE06 is almost never as stable as charge +1, except in Ga-rich films with no In.", "r²SCAN": -0.58, "LAK": -0.58, "HSE06": -0.65}, {"member": "cell 5, site 151, Ga 51 (3 O)", "note": "Its form leaves a lasting rearrangement of the film. Its form is of a sort that in HSE06 is almost never as stable as charge +1, except in Ga-rich films with no In.", "r²SCAN": -0.68, "LAK": -0.74, "HSE06": -0.73}, {"member": "cell 5, site 163, from a later search, Ga 42 (3 O)", "note": "Its form lies over another that a wider search found at its site. Its form is of a sort that in HSE06 is almost never as stable as charge +1, except in Ga-rich films with no In.", "r²SCAN": -0.51, "LAK": -0.51, "HSE06": -0.58}, {"member": "cell 6, site 119, Ga 39 (3 O)", "note": "Its form is of a sort that in HSE06 is almost never as stable as charge +1, except in Ga-rich films with no In.", "r²SCAN": -0.74, "LAK": -0.77, "HSE06": -0.79}, {"member": "cell 6, site 161, from a later search, Ga 32 (3 O)", "note": "Its form is shallow in r²SCAN, and may ionise in a larger cell. Its form is of a sort that in HSE06 is almost never as stable as charge +1, except in Ga-rich films with no In.", "r²SCAN": -0.69, "LAK": -0.7, "HSE06": -0.77}, {"member": "cell 7, site 159, Ga 21 (4 O)", "note": "Its form lies over another that a wider search found at its site. Its form is of a sort that in HSE06 is almost never as stable as charge +1, except in Ga-rich films with no In.", "r²SCAN": -0.58, "LAK": -0.64, "HSE06": -0.61}, {"member": "cell 7, site 159, from a later search, Ga 30 (3 O)", "note": "Its form is shallow in r²SCAN, and may ionise in a larger cell. Its form is of a sort that in HSE06 is almost never as stable as charge +1, except in Ga-rich films with no In.", "r²SCAN": -0.68, "LAK": -0.73, "HSE06": -0.73}, {"member": "cell 7, site 159, from a later search, Ga 45 (3 O and 1 H)", "note": "Its form is shallow in r²SCAN, and may ionise in a larger cell. Its form is of a sort that in HSE06 is almost never as stable as charge +1, except in Ga-rich films with no In.", "r²SCAN": -0.52, "LAK": -0.59, "HSE06": -0.57}, {"member": "cell 7, site 89, Ga 28 (3 O)", "note": "Its form is of a sort that in HSE06 is almost never as stable as charge +1, except in Ga-rich films with no In.", "r²SCAN": -0.68, "LAK": -0.72, "HSE06": -0.75}, {"member": "cell 7, site 97, Ga 53 (3 O)", "note": "Its form lies over another that a wider search found at its site. Its form is of a sort that in HSE06 is almost never as stable as charge +1, except in Ga-rich films with no In.", "r²SCAN": -0.5, "LAK": -0.59, "HSE06": -0.52}, {"member": "cell 8, site 113, Ga 44 (3 O)", "note": "Its form is of a sort that in HSE06 is almost never as stable as charge +1, except in Ga-rich films with no In.", "r²SCAN": -0.52, "LAK": -0.58, "HSE06": -0.53}, {"member": "cell 8, site 122, Ga 26 (3 O)", "note": "Its form leaves a lasting rearrangement of the film. Its form lies over another that a wider search found at its site. Its form is of a sort that in HSE06 is almost never as stable as charge +1, except in Ga-rich films with no In.", "r²SCAN": -0.87, "LAK": -0.96, "HSE06": -0.94}, {"member": "cell 8, site 122, Ga 29 (3 O and 1 H)", "note": "Its form leaves a lasting rearrangement of the film. Its form lies over another that a wider search found at its site. Its form is of a sort that in HSE06 is almost never as stable as charge +1, except in Ga-rich films with no In.", "r²SCAN": -0.49, "LAK": -0.53, "HSE06": -0.53}], "agreement": {"margin": 0.05, "all methods": {"on_each_member's_sign": {"agree": 21, "disagree": 0}, "on_each_pair's_order": {"agree": 161, "disagree": 1, "too_close_to_tell": 48}}, "LAK against r²SCAN": {"on_each_member's_sign": {"agree": 21, "disagree": 0}, "on_each_pair's_order": {"agree": 164, "disagree": 0, "too_close_to_tell": 46}, "mean_difference": -0.0476, "mean_absolute_difference_as_percent_of_the_mean_size": 7.4, "mean_absolute_difference_in_changes_between_members_as_percent_of_their_mean_size": 16.8}, "HSE06 against r²SCAN": {"on_each_member's_sign": {"agree": 21, "disagree": 0}, "on_each_pair's_order": {"agree": 172, "disagree": 0, "too_close_to_tell": 38}, "mean_difference": -0.0486, "mean_absolute_difference_as_percent_of_the_mean_size": 7.5, "mean_absolute_difference_in_changes_between_members_as_percent_of_their_mean_size": 12.4}}}, {"quantity": "the Ga 2p shift of the nearest metal to an H on metal at charge −1 (with two electrons trapped on metals), with the hole, in eV", "methods_and_checks": ["Plane-wave PAW DFT in VASP 6.6.1, with the potentials In_d, Ga_d_GW, Zn, O and H, at 450 eV, in a periodic amorphous cell of about 72 metal atoms, made self-consistent at the one k-point (¼, ¼, ¼). Each run begins with a rough one in PBEsol, which in a charged cell gives a BRMIX warning, as it starts from neutral atoms. Every run is a single point at a structure that r²SCAN relaxed in our DFT code, in a cell that a learned potential had quenched. A defect's structure is a minimum from a search about one site. It needn't be the lowest there, nor its charge the stable one. The cell has one defect for about 100 O, and a uniform background cancels any charge. Its O are matched to the perfect film's by the least movement, which also names any vacant site, and a distance from the defect is from the nearest of that site and its H. r²SCAN and LAK are meta-GGAs, and HSE06 is a screened hybrid. A shift is a core electron's binding energy, as XPS sees it, less its element's mean in the perfect cell. An initial-state shift has no hole, and is that of the depth of r²SCAN's 1s level, for the metals too. A shift with the hole comes from the cost in total energy of taking an electron from one atom's O 1s, In 3d, Ga 2p or Zn 2p shell and out of the cell, while the valence electrons relax, without spin, and the atoms and the other core electrons are held. That cost less the 1s level's depth is set against its mean over eight O, or two atoms of that metal, drawn at random from the perfect cell, and the difference is added to the initial-state shift. A defect's cell is aligned with the perfect one on the levels of the half of the atoms that lie furthest from the defect. The atoms described are any hydroxyl's O, the nearest metal to any H on metal and, where electrons are trapped, the nearby metal or pair of metals whose spheres gain most s electrons in r²SCAN. Beside an H, those must also match the metals that hold the electrons in our DFT code. If that leaves no O or no metal, the most changed one is added, which is that within 4 Å whose 1s level the defect moves most, up or down. In, Ga and Zn count as bonded to O within 2.65, 2.35 and 2.5 Å, and to H within 2.45, 2.2 and 2.25, and H to O within 1.3. An initial-state shift can have the wrong sign beside a defect: in our first 450 or so defects, r²SCAN's hole added 0.4 to 1.0 eV at a hydroxyl, and took 0.3 to 1.0 eV from a metal with trapped electrons, 0.2 ± 0.1 from a hydride's metal and 0.1 ± 0.2 from an O beside a vacancy. Beside a charged defect that was alone, with no free carriers, the shifts would be roughly 0.2 eV higher for each positive charge and lower for each negative one, which can be 100% of them, and that isn't added. The few drawn atoms leave the zero of the shifts with a hole unsure by about 0.04 eV, or 8% of a shift of 0.5 eV. In five defects' cells, a cutoff of 600 eV or four k-points moved r²SCAN's shifts by at most 0.01 eV, or 2% of their mean size. Between gases, such shifts were within about 5% of those of PySCF with all electrons, though each metal had only two or three gases. No larger cell was tried, and no second code has repeated a film. Against hydroxyls' measured O 1s shifts in eight crystalline hydroxides and oxyhydroxides, r²SCAN's were 14% (0.16 eV) off on average, mostly too small, which passes our bar of 25%. LAK's and HSE06's were 12% off. In amorphous InGaZnO₄, ZnGa₂O₄ and ZnAl₂O₄, seven separations of O 1s from a metal's line, less the same in that metal's own oxide, were 92% (0.23 eV) off in r²SCAN, which misses that bar, though the sources themselves scatter by 0.1 to 0.3 eV. The shifts of metal–metal bonds in GaSe and InSe had the right sign and were 33% too small, but are too few for a test. No shift at a vacancy or a hydride was checked."], "members": [{"member": "cell 1, site 132, Ga 25 (3 O and 1 H)", "note": "Its form is of a sort that in HSE06 is almost never as stable as charge +1, except in Ga-rich films with no In.", "r²SCAN": -0.6, "LAK": -0.62, "HSE06": -0.68}, {"member": "cell 1, site 136, Ga 48 (3 O and 1 H)", "note": "Its form is of a sort that in HSE06 is almost never as stable as charge +1, except in Ga-rich films with no In.", "r²SCAN": -0.21, "LAK": -0.22, "HSE06": -0.24}, {"member": "cell 1, site 142, Ga 33 (3 O and 1 H)", "note": "Its form leaves a lasting rearrangement of the film. Its form lies over another that a wider search found at its site. Its form is of a sort that in HSE06 is almost never as stable as charge +1, except in Ga-rich films with no In.", "r²SCAN": -0.27, "LAK": -0.29, "HSE06": -0.3}, {"member": "cell 2, site 80, Ga 42 (4 O and 1 H)", "note": "Its form lies over another that a wider search found at its site. Its form is of a sort that in HSE06 is almost never as stable as charge +1, except in Ga-rich films with no In.", "r²SCAN": -0.43, "LAK": -0.44, "HSE06": -0.45}, {"member": "cell 2, site 98, Ga 20 (3 O and 1 H)", "note": "Its form is shallow in r²SCAN, and may ionise in a larger cell. Its form is of a sort that in HSE06 is almost never as stable as charge +1, except in Ga-rich films with no In.", "r²SCAN": -0.31, "LAK": -0.34, "HSE06": -0.35}, {"member": "cell 3, site 106, Ga 25 (4 O and 1 H)", "note": "Its form lies over another that a wider search found at its site. Its form is of a sort that in HSE06 is almost never as stable as charge +1, except in Ga-rich films with no In. Its form relaxes to another structure in HSE06.", "r²SCAN": -0.37, "LAK": -0.36, "HSE06": -0.39}, {"member": "cell 4, site 139, Ga 29 (3 O and 1 H)", "note": "Its form is of a sort that in HSE06 is almost never as stable as charge +1, except in Ga-rich films with no In.", "r²SCAN": -0.14, "LAK": -0.14, "HSE06": -0.18}, {"member": "cell 4, site 81, Ga 26 (3 O and 1 H)", "note": "Its form is shallow in r²SCAN, and may ionise in a larger cell. Its form leaves a lasting rearrangement of the film. Its form is of a sort that in HSE06 is almost never as stable as charge +1, except in Ga-rich films with no In.", "r²SCAN": -0.09, "LAK": -0.1}, {"member": "cell 5, site 151, Ga 44 (3 O and 1 H)", "note": "Its form leaves a lasting rearrangement of the film. Its form is of a sort that in HSE06 is almost never as stable as charge +1, except in Ga-rich films with no In.", "LAK": 0.14, "HSE06": 0.11}, {"member": "cell 5, site 163, Ga 42 (3 O and 1 H)", "note": "Its form is shallow in r²SCAN, and may ionise in a larger cell. Its form lies over another that a wider search found at its site. Its form is of a sort that in HSE06 is almost never as stable as charge +1, except in Ga-rich films with no In.", "r²SCAN": 0.27, "LAK": 0.27, "HSE06": 0.27}, {"member": "cell 6, site 119, Ga 25 (4 O and 1 H)", "note": "Its form is of a sort that in HSE06 is almost never as stable as charge +1, except in Ga-rich films with no In.", "r²SCAN": -0.77, "LAK": -0.76, "HSE06": -0.84}, {"member": "cell 6, site 138, Ga 51 (3 O and 1 H)", "note": "Its form is shallow in r²SCAN, and may ionise in a larger cell. Its form leaves a lasting rearrangement of the film. Its form is of a sort that in HSE06 is almost never as stable as charge +1, except in Ga-rich films with no In.", "r²SCAN": -0.2, "LAK": -0.21, "HSE06": -0.22}, {"member": "cell 6, site 161, Ga 32 (4 O and 1 H)", "note": "Its form is shallow in r²SCAN, and may ionise in a larger cell. Its form leaves a lasting rearrangement of the film. Its form lies over another that a wider search found at its site. Its form is of a sort that in HSE06 is almost never as stable as charge +1, except in Ga-rich films with no In.", "r²SCAN": 0.05, "LAK": 0.08, "HSE06": 0.01}, {"member": "cell 7, site 159, Ga 45 (4 O and 1 H)", "note": "Its form lies over another that a wider search found at its site. Its form is of a sort that in HSE06 is almost never as stable as charge +1, except in Ga-rich films with no In.", "r²SCAN": -0.2, "LAK": -0.21, "HSE06": -0.22}, {"member": "cell 8, site 122, Ga 34 (4 O and 1 H)", "note": "Its form leaves a lasting rearrangement of the film. Its form lies over another that a wider search found at its site. Its form is of a sort that in HSE06 is almost never as stable as charge +1, except in Ga-rich films with no In.", "r²SCAN": -0.4, "LAK": -0.41, "HSE06": -0.42}]}, {"quantity": "the In 3d shift of a metal with a share of the trapped electrons at charge −1 (with two electrons trapped on metals), with the hole, in eV", "methods_and_checks": ["Plane-wave PAW DFT in VASP 6.6.1, with the potentials In_d, Ga_d_GW, Zn, O and H, at 450 eV, in a periodic amorphous cell of about 72 metal atoms, made self-consistent at the one k-point (¼, ¼, ¼). Each run begins with a rough one in PBEsol, which in a charged cell gives a BRMIX warning, as it starts from neutral atoms. Every run is a single point at a structure that r²SCAN relaxed in our DFT code, in a cell that a learned potential had quenched. A defect's structure is a minimum from a search about one site. It needn't be the lowest there, nor its charge the stable one. The cell has one defect for about 100 O, and a uniform background cancels any charge. Its O are matched to the perfect film's by the least movement, which also names any vacant site, and a distance from the defect is from the nearest of that site and its H. r²SCAN and LAK are meta-GGAs, and HSE06 is a screened hybrid. A shift is a core electron's binding energy, as XPS sees it, less its element's mean in the perfect cell. An initial-state shift has no hole, and is that of the depth of r²SCAN's 1s level, for the metals too. A shift with the hole comes from the cost in total energy of taking an electron from one atom's O 1s, In 3d, Ga 2p or Zn 2p shell and out of the cell, while the valence electrons relax, without spin, and the atoms and the other core electrons are held. That cost less the 1s level's depth is set against its mean over eight O, or two atoms of that metal, drawn at random from the perfect cell, and the difference is added to the initial-state shift. A defect's cell is aligned with the perfect one on the levels of the half of the atoms that lie furthest from the defect. The atoms described are any hydroxyl's O, the nearest metal to any H on metal and, where electrons are trapped, the nearby metal or pair of metals whose spheres gain most s electrons in r²SCAN. Beside an H, those must also match the metals that hold the electrons in our DFT code. If that leaves no O or no metal, the most changed one is added, which is that within 4 Å whose 1s level the defect moves most, up or down. In, Ga and Zn count as bonded to O within 2.65, 2.35 and 2.5 Å, and to H within 2.45, 2.2 and 2.25, and H to O within 1.3. An initial-state shift can have the wrong sign beside a defect: in our first 450 or so defects, r²SCAN's hole added 0.4 to 1.0 eV at a hydroxyl, and took 0.3 to 1.0 eV from a metal with trapped electrons, 0.2 ± 0.1 from a hydride's metal and 0.1 ± 0.2 from an O beside a vacancy. Beside a charged defect that was alone, with no free carriers, the shifts would be roughly 0.2 eV higher for each positive charge and lower for each negative one, which can be 100% of them, and that isn't added. The few drawn atoms leave the zero of the shifts with a hole unsure by about 0.04 eV, or 8% of a shift of 0.5 eV. In five defects' cells, a cutoff of 600 eV or four k-points moved r²SCAN's shifts by at most 0.01 eV, or 2% of their mean size. Between gases, such shifts were within about 5% of those of PySCF with all electrons, though each metal had only two or three gases. No larger cell was tried, and no second code has repeated a film. Against hydroxyls' measured O 1s shifts in eight crystalline hydroxides and oxyhydroxides, r²SCAN's were 14% (0.16 eV) off on average, mostly too small, which passes our bar of 25%. LAK's and HSE06's were 12% off. In amorphous InGaZnO₄, ZnGa₂O₄ and ZnAl₂O₄, seven separations of O 1s from a metal's line, less the same in that metal's own oxide, were 92% (0.23 eV) off in r²SCAN, which misses that bar, though the sources themselves scatter by 0.1 to 0.3 eV. The shifts of metal–metal bonds in GaSe and InSe had the right sign and were 33% too small, but are too few for a test. No shift at a vacancy or a hydride was checked."], "members": [{"member": "cell 1, site 132, In 4 (4 O)", "note": "Its form is of a sort that in HSE06 is almost never as stable as charge +1, except in Ga-rich films with no In.", "r²SCAN": -0.86, "LAK": -0.89, "HSE06": -0.93}, {"member": "cell 1, site 142, In 8 (4 O)", "note": "Its form leaves a lasting rearrangement of the film. Its form lies over another that a wider search found at its site. Its form is of a sort that in HSE06 is almost never as stable as charge +1, except in Ga-rich films with no In.", "r²SCAN": -0.73, "LAK": -0.69, "HSE06": -0.77}, {"member": "cell 2, site 126, In 11 (4 O)", "note": "Its form lies over another that a wider search found at its site. Its form is of a sort that in HSE06 is almost never as stable as charge +1, except in Ga-rich films with no In.", "r²SCAN": -0.26, "LAK": -0.28, "HSE06": -0.3}, {"member": "cell 2, site 80, In 1 (3 O and 1 H)", "note": "Its form lies over another that a wider search found at its site. Its form is of a sort that in HSE06 is almost never as stable as charge +1, except in Ga-rich films with no In.", "r²SCAN": -0.45, "LAK": -0.43, "HSE06": -0.5}, {"member": "cell 2, site 98, In 15 (4 O and 1 H)", "note": "Its form is shallow in r²SCAN, and may ionise in a larger cell. Its form is of a sort that in HSE06 is almost never as stable as charge +1, except in Ga-rich films with no In.", "r²SCAN": -0.6, "LAK": -0.62, "HSE06": -0.69}, {"member": "cell 3, site 106, In 2 (5 O)", "note": "Its form lies over another that a wider search found at its site. Its form is of a sort that in HSE06 is almost never as stable as charge +1, except in Ga-rich films with no In. Its form relaxes to another structure in HSE06.", "r²SCAN": -0.48, "LAK": -0.51, "HSE06": -0.57}, {"member": "cell 3, site 106, from a later search, In 2 (5 O)", "note": "Its form lies over another that a wider search found at its site. Its form is of a sort that in HSE06 is almost never as stable as charge +1, except in Ga-rich films with no In.", "r²SCAN": -0.41, "LAK": -0.41, "HSE06": -0.49}, {"member": "cell 3, site 118, In 10 (4 O)", "note": "Its form leaves a lasting rearrangement of the film. Its form is of a sort that in HSE06 is almost never as stable as charge +1, except in Ga-rich films with no In.", "r²SCAN": -0.38, "LAK": -0.37, "HSE06": -0.44}, {"member": "cell 4, site 139, In 10 (4 O)", "note": "Its form is of a sort that in HSE06 is almost never as stable as charge +1, except in Ga-rich films with no In.", "r²SCAN": -0.3, "LAK": -0.31, "HSE06": -0.35}, {"member": "cell 4, site 81, In 13 (3 O)", "note": "Its form is shallow in r²SCAN, and may ionise in a larger cell. Its form leaves a lasting rearrangement of the film. Its form is of a sort that in HSE06 is almost never as stable as charge +1, except in Ga-rich films with no In.", "r²SCAN": -0.64, "LAK": -0.61, "HSE06": -0.7}, {"member": "cell 4, site 90, In 5 (4 O)", "note": "Its form lies over another that a wider search found at its site. Its form is of a sort that in HSE06 is almost never as stable as charge +1, except in Ga-rich films with no In.", "r²SCAN": -0.43, "LAK": -0.5, "HSE06": -0.49}, {"member": "cell 4, site 90, In 9 (4 O)", "note": "Its form lies over another that a wider search found at its site. Its form is of a sort that in HSE06 is almost never as stable as charge +1, except in Ga-rich films with no In.", "r²SCAN": -0.49, "LAK": -0.53, "HSE06": -0.57}, {"member": "cell 5, site 151, In 3 (4 O)", "note": "Its form leaves a lasting rearrangement of the film. Its form is of a sort that in HSE06 is almost never as stable as charge +1, except in Ga-rich films with no In.", "r²SCAN": -0.3, "LAK": -0.31, "HSE06": -0.31}, {"member": "cell 5, site 157, In 7 (5 O)", "note": "Its form is shallow in r²SCAN, and may ionise in a larger cell. Its form lies over another that a wider search found at its site. Its form is of a sort that in HSE06 is almost never as stable as charge +1, except in Ga-rich films with no In.", "r²SCAN": -0.88, "LAK": -0.86, "HSE06": -0.98}, {"member": "cell 5, site 163, In 12 (4 O)", "note": "Its form is shallow in r²SCAN, and may ionise in a larger cell. Its form lies over another that a wider search found at its site. Its form is of a sort that in HSE06 is almost never as stable as charge +1, except in Ga-rich films with no In.", "r²SCAN": -0.81, "LAK": -0.82, "HSE06": -0.86}, {"member": "cell 6, site 119, In 14 (4 O)", "note": "Its form is of a sort that in HSE06 is almost never as stable as charge +1, except in Ga-rich films with no In.", "r²SCAN": -0.82, "LAK": -0.86, "HSE06": -0.92}, {"member": "cell 6, site 138, In 16 (3 O)", "note": "Its form is shallow in r²SCAN, and may ionise in a larger cell. Its form leaves a lasting rearrangement of the film. Its form is of a sort that in HSE06 is almost never as stable as charge +1, except in Ga-rich films with no In.", "r²SCAN": -0.76, "LAK": -0.78, "HSE06": -0.87}, {"member": "cell 6, site 161, In 15 (3 O)", "note": "Its form is shallow in r²SCAN, and may ionise in a larger cell. Its form leaves a lasting rearrangement of the film. Its form lies over another that a wider search found at its site. Its form is of a sort that in HSE06 is almost never as stable as charge +1, except in Ga-rich films with no In.", "r²SCAN": -0.58, "LAK": -0.58, "HSE06": -0.67}, {"member": "cell 7, site 159, In 15 (4 O)", "note": "Its form lies over another that a wider search found at its site. Its form is of a sort that in HSE06 is almost never as stable as charge +1, except in Ga-rich films with no In.", "r²SCAN": -0.55, "LAK": -0.59, "HSE06": -0.61}, {"member": "cell 7, site 97, In 13 (4 O)", "note": "Its form lies over another that a wider search found at its site. Its form is of a sort that in HSE06 is almost never as stable as charge +1, except in Ga-rich films with no In.", "r²SCAN": 0.15, "LAK": 0.16, "HSE06": 0.14}, {"member": "cell 8, site 113, In 10 (4 O)", "note": "Its form is of a sort that in HSE06 is almost never as stable as charge +1, except in Ga-rich films with no In.", "r²SCAN": -0.35, "LAK": -0.35, "HSE06": -0.4}, {"member": "cell 8, site 91, In 6 (2 O)", "note": "Its form is of a sort that in HSE06 is almost never as stable as charge +1, except in Ga-rich films with no In.", "r²SCAN": 0.01, "LAK": 0.03, "HSE06": -0.01}], "agreement": {"margin": 0.05, "all methods": {"on_each_member's_sign": {"agree": 21, "disagree": 0, "too_close_to_tell": 1}, "on_each_pair's_order": {"agree": 197, "disagree": 0, "too_close_to_tell": 34}}, "LAK against r²SCAN": {"on_each_member's_sign": {"agree": 21, "disagree": 0, "too_close_to_tell": 1}, "on_each_pair's_order": {"agree": 200, "disagree": 0, "too_close_to_tell": 31}, "mean_difference": -0.00864, "mean_absolute_difference_as_percent_of_the_mean_size": 4.4, "mean_absolute_difference_in_changes_between_members_as_percent_of_their_mean_size": 10.2}, "HSE06 against r²SCAN": {"on_each_member's_sign": {"agree": 21, "disagree": 0, "too_close_to_tell": 1}, "on_each_pair's_order": {"agree": 202, "disagree": 0, "too_close_to_tell": 29}, "mean_difference": -0.0623, "mean_absolute_difference_as_percent_of_the_mean_size": 12.2, "mean_absolute_difference_in_changes_between_members_as_percent_of_their_mean_size": 10.8}}}, {"quantity": "the O 1s shift of the most changed O within 4 Å at charge −1 (with two electrons trapped on metals), with the hole, in eV", "methods_and_checks": ["Plane-wave PAW DFT in VASP 6.6.1, with the potentials In_d, Ga_d_GW, Zn, O and H, at 450 eV, in a periodic amorphous cell of about 72 metal atoms, made self-consistent at the one k-point (¼, ¼, ¼). Each run begins with a rough one in PBEsol, which in a charged cell gives a BRMIX warning, as it starts from neutral atoms. Every run is a single point at a structure that r²SCAN relaxed in our DFT code, in a cell that a learned potential had quenched. A defect's structure is a minimum from a search about one site. It needn't be the lowest there, nor its charge the stable one. The cell has one defect for about 100 O, and a uniform background cancels any charge. Its O are matched to the perfect film's by the least movement, which also names any vacant site, and a distance from the defect is from the nearest of that site and its H. r²SCAN and LAK are meta-GGAs, and HSE06 is a screened hybrid. A shift is a core electron's binding energy, as XPS sees it, less its element's mean in the perfect cell. An initial-state shift has no hole, and is that of the depth of r²SCAN's 1s level, for the metals too. A shift with the hole comes from the cost in total energy of taking an electron from one atom's O 1s, In 3d, Ga 2p or Zn 2p shell and out of the cell, while the valence electrons relax, without spin, and the atoms and the other core electrons are held. That cost less the 1s level's depth is set against its mean over eight O, or two atoms of that metal, drawn at random from the perfect cell, and the difference is added to the initial-state shift. A defect's cell is aligned with the perfect one on the levels of the half of the atoms that lie furthest from the defect. The atoms described are any hydroxyl's O, the nearest metal to any H on metal and, where electrons are trapped, the nearby metal or pair of metals whose spheres gain most s electrons in r²SCAN. Beside an H, those must also match the metals that hold the electrons in our DFT code. If that leaves no O or no metal, the most changed one is added, which is that within 4 Å whose 1s level the defect moves most, up or down. In, Ga and Zn count as bonded to O within 2.65, 2.35 and 2.5 Å, and to H within 2.45, 2.2 and 2.25, and H to O within 1.3. An initial-state shift can have the wrong sign beside a defect: in our first 450 or so defects, r²SCAN's hole added 0.4 to 1.0 eV at a hydroxyl, and took 0.3 to 1.0 eV from a metal with trapped electrons, 0.2 ± 0.1 from a hydride's metal and 0.1 ± 0.2 from an O beside a vacancy. Beside a charged defect that was alone, with no free carriers, the shifts would be roughly 0.2 eV higher for each positive charge and lower for each negative one, which can be 100% of them, and that isn't added. The few drawn atoms leave the zero of the shifts with a hole unsure by about 0.04 eV, or 8% of a shift of 0.5 eV. In five defects' cells, a cutoff of 600 eV or four k-points moved r²SCAN's shifts by at most 0.01 eV, or 2% of their mean size. Between gases, such shifts were within about 5% of those of PySCF with all electrons, though each metal had only two or three gases. No larger cell was tried, and no second code has repeated a film. Against hydroxyls' measured O 1s shifts in eight crystalline hydroxides and oxyhydroxides, r²SCAN's were 14% (0.16 eV) off on average, mostly too small, which passes our bar of 25%. LAK's and HSE06's were 12% off. In amorphous InGaZnO₄, ZnGa₂O₄ and ZnAl₂O₄, seven separations of O 1s from a metal's line, less the same in that metal's own oxide, were 92% (0.23 eV) off in r²SCAN, which misses that bar, though the sources themselves scatter by 0.1 to 0.3 eV. The shifts of metal–metal bonds in GaSe and InSe had the right sign and were 33% too small, but are too few for a test. No shift at a vacancy or a hydride was checked."], "members": [{"member": "cell 1, site 132, O 142 (Ga2Zn2)", "note": "Its form is of a sort that in HSE06 is almost never as stable as charge +1, except in Ga-rich films with no In.", "r²SCAN": -0.71, "LAK": -0.76, "HSE06": -0.75}, {"member": "cell 1, site 136, O 162 (Ga3)", "note": "Its form is of a sort that in HSE06 is almost never as stable as charge +1, except in Ga-rich films with no In.", "r²SCAN": 0.31, "LAK": 0.31, "HSE06": 0.3}, {"member": "cell 1, site 142, O 110 (In2Ga)", "note": "Its form leaves a lasting rearrangement of the film. Its form lies over another that a wider search found at its site. Its form is of a sort that in HSE06 is almost never as stable as charge +1, except in Ga-rich films with no In.", "r²SCAN": -0.17, "LAK": -0.18, "HSE06": -0.15}, {"member": "cell 2, site 126, O 117 (In2GaZn)", "note": "Its form lies over another that a wider search found at its site. Its form is of a sort that in HSE06 is almost never as stable as charge +1, except in Ga-rich films with no In.", "r²SCAN": -0.26, "LAK": -0.28, "HSE06": -0.29}, {"member": "cell 2, site 80, O 73 (In2Ga2)", "note": "Its form lies over another that a wider search found at its site. Its form is of a sort that in HSE06 is almost never as stable as charge +1, except in Ga-rich films with no In.", "r²SCAN": -0.47, "LAK": -0.47, "HSE06": -0.48}, {"member": "cell 2, site 98, O 99 (GaZn2)", "note": "Its form is shallow in r²SCAN, and may ionise in a larger cell. Its form is of a sort that in HSE06 is almost never as stable as charge +1, except in Ga-rich films with no In.", "r²SCAN": 0.07, "LAK": 0.08, "HSE06": 0.03}, {"member": "cell 3, site 106, O 155 (In2GaZn)", "note": "Its form lies over another that a wider search found at its site. Its form is of a sort that in HSE06 is almost never as stable as charge +1, except in Ga-rich films with no In. Its form relaxes to another structure in HSE06.", "r²SCAN": -0.95, "LAK": -1.01, "HSE06": -1.02}, {"member": "cell 3, site 106, from a later search, O 103 (Ga2Zn)", "note": "Its form lies over another that a wider search found at its site. Its form is of a sort that in HSE06 is almost never as stable as charge +1, except in Ga-rich films with no In.", "r²SCAN": -0.41, "LAK": -0.44, "HSE06": -0.44}, {"member": "cell 3, site 118, O 96 (InGaZn)", "note": "Its form leaves a lasting rearrangement of the film. Its form is of a sort that in HSE06 is almost never as stable as charge +1, except in Ga-rich films with no In.", "r²SCAN": -0.09, "LAK": -0.1, "HSE06": -0.09}, {"member": "cell 3, site 150, O 98 (InGaZn)", "note": "Its form is shallow in r²SCAN, and may ionise in a larger cell. Its form is of a sort that in HSE06 is almost never as stable as charge +1, except in Ga-rich films with no In.", "r²SCAN": -0.77, "LAK": -0.79, "HSE06": -0.8}, {"member": "cell 4, site 139, O 164 (InGaZn)", "note": "Its form is of a sort that in HSE06 is almost never as stable as charge +1, except in Ga-rich films with no In.", "r²SCAN": -0.17, "LAK": -0.2, "HSE06": -0.18}, {"member": "cell 4, site 81, O 148 (InGa2)", "note": "Its form is shallow in r²SCAN, and may ionise in a larger cell. Its form leaves a lasting rearrangement of the film. Its form is of a sort that in HSE06 is almost never as stable as charge +1, except in Ga-rich films with no In.", "LAK": -0.14, "HSE06": -0.14}, {"member": "cell 4, site 90, O 92 (InGaZn2)", "note": "Its form lies over another that a wider search found at its site. Its form is of a sort that in HSE06 is almost never as stable as charge +1, except in Ga-rich films with no In.", "r²SCAN": 0.01, "LAK": -0.01, "HSE06": -0.02}, {"member": "cell 5, site 151, O 150 (InGa2Zn)", "note": "Its form leaves a lasting rearrangement of the film. Its form is of a sort that in HSE06 is almost never as stable as charge +1, except in Ga-rich films with no In.", "r²SCAN": 0.08, "LAK": 0.06, "HSE06": 0.07}, {"member": "cell 5, site 157, O 166 (InGa2)", "note": "Its form is shallow in r²SCAN, and may ionise in a larger cell. Its form lies over another that a wider search found at its site. Its form is of a sort that in HSE06 is almost never as stable as charge +1, except in Ga-rich films with no In.", "r²SCAN": -0.38, "LAK": -0.36, "HSE06": -0.43}, {"member": "cell 5, site 163, O 100 (Ga2Zn)", "note": "Its form is shallow in r²SCAN, and may ionise in a larger cell. Its form lies over another that a wider search found at its site. Its form is of a sort that in HSE06 is almost never as stable as charge +1, except in Ga-rich films with no In.", "r²SCAN": -0.95, "LAK": -0.99, "HSE06": -1.02}, {"member": "cell 5, site 163, from a later search, O 145 (InZn2)", "note": "Its form lies over another that a wider search found at its site. Its form is of a sort that in HSE06 is almost never as stable as charge +1, except in Ga-rich films with no In.", "r²SCAN": -0.6, "LAK": -0.61, "HSE06": -0.64}, {"member": "cell 6, site 119, O 83 (In2Ga2)", "note": "Its form is of a sort that in HSE06 is almost never as stable as charge +1, except in Ga-rich films with no In.", "r²SCAN": -1.26, "LAK": -1.3, "HSE06": -1.31}, {"member": "cell 6, site 138, O 111 (InGa2)", "note": "Its form is shallow in r²SCAN, and may ionise in a larger cell. Its form leaves a lasting rearrangement of the film. Its form is of a sort that in HSE06 is almost never as stable as charge +1, except in Ga-rich films with no In.", "r²SCAN": -0.45, "LAK": -0.46, "HSE06": -0.45}, {"member": "cell 6, site 161, O 92 (InGa2)", "note": "Its form is shallow in r²SCAN, and may ionise in a larger cell. Its form leaves a lasting rearrangement of the film. Its form lies over another that a wider search found at its site. Its form is of a sort that in HSE06 is almost never as stable as charge +1, except in Ga-rich films with no In.", "r²SCAN": -0.31, "LAK": -0.34, "HSE06": -0.35}, {"member": "cell 6, site 161, from a later search, O 92 (InGa2)", "note": "Its form is shallow in r²SCAN, and may ionise in a larger cell. Its form is of a sort that in HSE06 is almost never as stable as charge +1, except in Ga-rich films with no In.", "r²SCAN": -0.14, "LAK": -0.14, "HSE06": -0.14}, {"member": "cell 7, site 159, O 115 (Ga2Zn)", "note": "Its form lies over another that a wider search found at its site. Its form is of a sort that in HSE06 is almost never as stable as charge +1, except in Ga-rich films with no In.", "r²SCAN": -0.24, "LAK": -0.26, "HSE06": -0.25}, {"member": "cell 7, site 159, from a later search, O 115 (Ga2Zn)", "note": "Its form is shallow in r²SCAN, and may ionise in a larger cell. Its form is of a sort that in HSE06 is almost never as stable as charge +1, except in Ga-rich films with no In.", "r²SCAN": -0.35, "LAK": -0.37, "HSE06": -0.37}, {"member": "cell 7, site 89, O 91 (GaZn2)", "note": "Its form is of a sort that in HSE06 is almost never as stable as charge +1, except in Ga-rich films with no In.", "r²SCAN": -0.47, "LAK": -0.5, "HSE06": -0.52}, {"member": "cell 7, site 97, O 135 (Ga2Zn)", "note": "Its form lies over another that a wider search found at its site. Its form is of a sort that in HSE06 is almost never as stable as charge +1, except in Ga-rich films with no In.", "r²SCAN": -0.09, "LAK": -0.09, "HSE06": -0.08}, {"member": "cell 8, site 113, O 132 (In2Ga)", "note": "Its form is of a sort that in HSE06 is almost never as stable as charge +1, except in Ga-rich films with no In.", "r²SCAN": -1.01, "LAK": -1.03, "HSE06": -1.03}, {"member": "cell 8, site 122, O 95 (InGaZn)", "note": "Its form leaves a lasting rearrangement of the film. Its form lies over another that a wider search found at its site. Its form is of a sort that in HSE06 is almost never as stable as charge +1, except in Ga-rich films with no In.", "r²SCAN": -0.94, "LAK": -0.96, "HSE06": -1.0}, {"member": "cell 8, site 91, O 126 (Ga3)", "note": "Its form is of a sort that in HSE06 is almost never as stable as charge +1, except in Ga-rich films with no In.", "r²SCAN": 0.49, "LAK": 0.51, "HSE06": 0.51}]}, {"quantity": "the O 1s shift of the most changed O within 4 Å at charge +1, with the hole, in eV", "methods_and_checks": ["Plane-wave PAW DFT in VASP 6.6.1, with the potentials In_d, Ga_d_GW, Zn, O and H, at 450 eV, in a periodic amorphous cell of about 72 metal atoms, made self-consistent at the one k-point (¼, ¼, ¼). Each run begins with a rough one in PBEsol, which in a charged cell gives a BRMIX warning, as it starts from neutral atoms. Every run is a single point at a structure that r²SCAN relaxed in our DFT code, in a cell that a learned potential had quenched. A defect's structure is a minimum from a search about one site. It needn't be the lowest there, nor its charge the stable one. The cell has one defect for about 100 O, and a uniform background cancels any charge. Its O are matched to the perfect film's by the least movement, which also names any vacant site, and a distance from the defect is from the nearest of that site and its H. r²SCAN and LAK are meta-GGAs, and HSE06 is a screened hybrid. A shift is a core electron's binding energy, as XPS sees it, less its element's mean in the perfect cell. An initial-state shift has no hole, and is that of the depth of r²SCAN's 1s level, for the metals too. A shift with the hole comes from the cost in total energy of taking an electron from one atom's O 1s, In 3d, Ga 2p or Zn 2p shell and out of the cell, while the valence electrons relax, without spin, and the atoms and the other core electrons are held. That cost less the 1s level's depth is set against its mean over eight O, or two atoms of that metal, drawn at random from the perfect cell, and the difference is added to the initial-state shift. A defect's cell is aligned with the perfect one on the levels of the half of the atoms that lie furthest from the defect. The atoms described are any hydroxyl's O, the nearest metal to any H on metal and, where electrons are trapped, the nearby metal or pair of metals whose spheres gain most s electrons in r²SCAN. Beside an H, those must also match the metals that hold the electrons in our DFT code. If that leaves no O or no metal, the most changed one is added, which is that within 4 Å whose 1s level the defect moves most, up or down. In, Ga and Zn count as bonded to O within 2.65, 2.35 and 2.5 Å, and to H within 2.45, 2.2 and 2.25, and H to O within 1.3. An initial-state shift can have the wrong sign beside a defect: in our first 450 or so defects, r²SCAN's hole added 0.4 to 1.0 eV at a hydroxyl, and took 0.3 to 1.0 eV from a metal with trapped electrons, 0.2 ± 0.1 from a hydride's metal and 0.1 ± 0.2 from an O beside a vacancy. Beside a charged defect that was alone, with no free carriers, the shifts would be roughly 0.2 eV higher for each positive charge and lower for each negative one, which can be 100% of them, and that isn't added. The few drawn atoms leave the zero of the shifts with a hole unsure by about 0.04 eV, or 8% of a shift of 0.5 eV. In five defects' cells, a cutoff of 600 eV or four k-points moved r²SCAN's shifts by at most 0.01 eV, or 2% of their mean size. Between gases, such shifts were within about 5% of those of PySCF with all electrons, though each metal had only two or three gases. No larger cell was tried, and no second code has repeated a film. Against hydroxyls' measured O 1s shifts in eight crystalline hydroxides and oxyhydroxides, r²SCAN's were 14% (0.16 eV) off on average, mostly too small, which passes our bar of 25%. LAK's and HSE06's were 12% off. In amorphous InGaZnO₄, ZnGa₂O₄ and ZnAl₂O₄, seven separations of O 1s from a metal's line, less the same in that metal's own oxide, were 92% (0.23 eV) off in r²SCAN, which misses that bar, though the sources themselves scatter by 0.1 to 0.3 eV. The shifts of metal–metal bonds in GaSe and InSe had the right sign and were 33% too small, but are too few for a test. No shift at a vacancy or a hydride was checked."], "members": [{"member": "cell 1, site 132, O 72 (Ga2Zn)", "r²SCAN": -0.01, "LAK": -0.01, "HSE06": -0.03}, {"member": "cell 1, site 136, O 116 (Ga3)", "r²SCAN": 0.37, "LAK": 0.36, "HSE06": 0.37}, {"member": "cell 1, site 142, O 110 (In3Ga)", "note": "Its form leaves a lasting rearrangement of the film.", "r²SCAN": -0.14, "LAK": -0.14}, {"member": "cell 2, site 126, O 130 (InGaZn)", "r²SCAN": 0.3, "LAK": 0.31, "HSE06": 0.31}, {"member": "cell 2, site 80, O 127 (InGaZn)", "note": "Its form leaves a lasting rearrangement of the film.", "r²SCAN": -0.14, "HSE06": -0.15}, {"member": "cell 2, site 98, O 95 (InZn3)", "r²SCAN": -0.11, "LAK": -0.14, "HSE06": -0.14}, {"member": "cell 3, site 106, O 122 (In3Ga)", "r²SCAN": 0.91, "LAK": 0.94, "HSE06": 0.96}, {"member": "cell 3, site 118, O 97 (In2Ga)", "note": "Its form leaves a lasting rearrangement of the film.", "r²SCAN": 0.02, "LAK": 0.03, "HSE06": 0.03}, {"member": "cell 3, site 150, O 158 (Ga2Zn)", "note": "Its form leaves a lasting rearrangement of the film. Its form lies over another that a wider search found at its site.", "r²SCAN": 0.55, "LAK": 0.56, "HSE06": 0.55}, {"member": "cell 4, site 139, O 152 (Ga2Zn)", "r²SCAN": 0.55, "LAK": 0.54, "HSE06": 0.55}, {"member": "cell 4, site 81, O 90 (In2Ga)", "note": "Its form leaves a lasting rearrangement of the film.", "r²SCAN": 0.22, "LAK": 0.25, "HSE06": 0.24}, {"member": "cell 4, site 90, O 92 (InGaZn2)", "note": "Its form lies over another that a wider search found at its site.", "r²SCAN": -0.1}, {"member": "cell 5, site 151, O 89 (InGa2)", "r²SCAN": 0.75, "LAK": 0.78, "HSE06": 0.8}, {"member": "cell 5, site 157, O 132 (Ga2Zn)", "r²SCAN": 0.36, "LAK": 0.37, "HSE06": 0.37}, {"member": "cell 5, site 163, O 156 (InGaZn2)", "r²SCAN": 0.62, "LAK": 0.61, "HSE06": 0.65}, {"member": "cell 6, site 119, O 140 (In2Zn2)", "r²SCAN": -0.39, "LAK": -0.44, "HSE06": -0.4}, {"member": "cell 6, site 138, O 73 (In3Zn)", "r²SCAN": -0.92, "LAK": -0.93, "HSE06": -0.92}, {"member": "cell 6, site 161, O 72 (InGaZn)", "r²SCAN": 0.62, "LAK": 0.62, "HSE06": 0.67}, {"member": "cell 7, site 159, O 83 (InGa2)", "r²SCAN": 0.51, "LAK": 0.55, "HSE06": 0.54}, {"member": "cell 7, site 89, O 169 (In2Ga)", "r²SCAN": 0.04, "LAK": 0.05, "HSE06": 0.07}, {"member": "cell 7, site 97, O 112 (In2GaZn)", "r²SCAN": -0.04, "LAK": -0.03, "HSE06": -0.04}, {"member": "cell 8, site 113, O 108 (Ga2Zn2)", "note": "Its form leaves a lasting rearrangement of the film.", "r²SCAN": 1.13, "LAK": 1.12, "HSE06": 1.16}, {"member": "cell 8, site 122, O 111 (Ga3)", "r²SCAN": 0.78, "LAK": 0.81, "HSE06": 0.81}, {"member": "cell 8, site 91, O 74 (Ga2Zn)", "note": "Its form leaves a lasting rearrangement of the film.", "r²SCAN": -0.03, "LAK": -0.03, "HSE06": -0.03}]}, {"quantity": "the Zn 2p shift of a metal with a share of the trapped electrons at charge −1 (with two electrons trapped on metals), with the hole, in eV", "methods_and_checks": ["Plane-wave PAW DFT in VASP 6.6.1, with the potentials In_d, Ga_d_GW, Zn, O and H, at 450 eV, in a periodic amorphous cell of about 72 metal atoms, made self-consistent at the one k-point (¼, ¼, ¼). Each run begins with a rough one in PBEsol, which in a charged cell gives a BRMIX warning, as it starts from neutral atoms. Every run is a single point at a structure that r²SCAN relaxed in our DFT code, in a cell that a learned potential had quenched. A defect's structure is a minimum from a search about one site. It needn't be the lowest there, nor its charge the stable one. The cell has one defect for about 100 O, and a uniform background cancels any charge. Its O are matched to the perfect film's by the least movement, which also names any vacant site, and a distance from the defect is from the nearest of that site and its H. r²SCAN and LAK are meta-GGAs, and HSE06 is a screened hybrid. A shift is a core electron's binding energy, as XPS sees it, less its element's mean in the perfect cell. An initial-state shift has no hole, and is that of the depth of r²SCAN's 1s level, for the metals too. A shift with the hole comes from the cost in total energy of taking an electron from one atom's O 1s, In 3d, Ga 2p or Zn 2p shell and out of the cell, while the valence electrons relax, without spin, and the atoms and the other core electrons are held. That cost less the 1s level's depth is set against its mean over eight O, or two atoms of that metal, drawn at random from the perfect cell, and the difference is added to the initial-state shift. A defect's cell is aligned with the perfect one on the levels of the half of the atoms that lie furthest from the defect. The atoms described are any hydroxyl's O, the nearest metal to any H on metal and, where electrons are trapped, the nearby metal or pair of metals whose spheres gain most s electrons in r²SCAN. Beside an H, those must also match the metals that hold the electrons in our DFT code. If that leaves no O or no metal, the most changed one is added, which is that within 4 Å whose 1s level the defect moves most, up or down. In, Ga and Zn count as bonded to O within 2.65, 2.35 and 2.5 Å, and to H within 2.45, 2.2 and 2.25, and H to O within 1.3. An initial-state shift can have the wrong sign beside a defect: in our first 450 or so defects, r²SCAN's hole added 0.4 to 1.0 eV at a hydroxyl, and took 0.3 to 1.0 eV from a metal with trapped electrons, 0.2 ± 0.1 from a hydride's metal and 0.1 ± 0.2 from an O beside a vacancy. Beside a charged defect that was alone, with no free carriers, the shifts would be roughly 0.2 eV higher for each positive charge and lower for each negative one, which can be 100% of them, and that isn't added. The few drawn atoms leave the zero of the shifts with a hole unsure by about 0.04 eV, or 8% of a shift of 0.5 eV. In five defects' cells, a cutoff of 600 eV or four k-points moved r²SCAN's shifts by at most 0.01 eV, or 2% of their mean size. Between gases, such shifts were within about 5% of those of PySCF with all electrons, though each metal had only two or three gases. No larger cell was tried, and no second code has repeated a film. Against hydroxyls' measured O 1s shifts in eight crystalline hydroxides and oxyhydroxides, r²SCAN's were 14% (0.16 eV) off on average, mostly too small, which passes our bar of 25%. LAK's and HSE06's were 12% off. In amorphous InGaZnO₄, ZnGa₂O₄ and ZnAl₂O₄, seven separations of O 1s from a metal's line, less the same in that metal's own oxide, were 92% (0.23 eV) off in r²SCAN, which misses that bar, though the sources themselves scatter by 0.1 to 0.3 eV. The shifts of metal–metal bonds in GaSe and InSe had the right sign and were 33% too small, but are too few for a test. No shift at a vacancy or a hydride was checked."], "members": [{"member": "cell 1, site 136, Zn 61 (3 O)", "note": "Its form is of a sort that in HSE06 is almost never as stable as charge +1, except in Ga-rich films with no In.", "r²SCAN": 0.1, "LAK": 0.08, "HSE06": 0.05}, {"member": "cell 3, site 150, Zn 70 (3 O)", "note": "Its form is shallow in r²SCAN, and may ionise in a larger cell. Its form is of a sort that in HSE06 is almost never as stable as charge +1, except in Ga-rich films with no In.", "r²SCAN": -0.53, "LAK": -0.61, "HSE06": -0.61}, {"member": "cell 4, site 139, Zn 69 (3 O)", "note": "Its form is of a sort that in HSE06 is almost never as stable as charge +1, except in Ga-rich films with no In.", "r²SCAN": -0.03, "LAK": -0.06, "HSE06": -0.06}, {"member": "cell 5, site 157, Zn 55 (2 O)", "note": "Its form is shallow in r²SCAN, and may ionise in a larger cell. Its form lies over another that a wider search found at its site. Its form is of a sort that in HSE06 is almost never as stable as charge +1, except in Ga-rich films with no In.", "r²SCAN": -0.17, "LAK": -0.23, "HSE06": -0.25}, {"member": "cell 5, site 163, Zn 61 (3 O)", "note": "Its form is shallow in r²SCAN, and may ionise in a larger cell. Its form lies over another that a wider search found at its site. Its form is of a sort that in HSE06 is almost never as stable as charge +1, except in Ga-rich films with no In.", "LAK": -0.38, "HSE06": -0.39}, {"member": "cell 5, site 163, from a later search, Zn 59 (3 O)", "note": "Its form lies over another that a wider search found at its site. Its form is of a sort that in HSE06 is almost never as stable as charge +1, except in Ga-rich films with no In.", "r²SCAN": -0.19, "LAK": -0.25, "HSE06": -0.24}, {"member": "cell 7, site 89, Zn 54 (3 O)", "note": "Its form is of a sort that in HSE06 is almost never as stable as charge +1, except in Ga-rich films with no In.", "r²SCAN": -0.31, "LAK": -0.38, "HSE06": -0.37}]}, {"quantity": "the In 3d shift of the nearest metal to an H on metal at charge +1, with the hole, in eV", "methods_and_checks": ["Plane-wave PAW DFT in VASP 6.6.1, with the potentials In_d, Ga_d_GW, Zn, O and H, at 450 eV, in a periodic amorphous cell of about 72 metal atoms, made self-consistent at the one k-point (¼, ¼, ¼). Each run begins with a rough one in PBEsol, which in a charged cell gives a BRMIX warning, as it starts from neutral atoms. Every run is a single point at a structure that r²SCAN relaxed in our DFT code, in a cell that a learned potential had quenched. A defect's structure is a minimum from a search about one site. It needn't be the lowest there, nor its charge the stable one. The cell has one defect for about 100 O, and a uniform background cancels any charge. Its O are matched to the perfect film's by the least movement, which also names any vacant site, and a distance from the defect is from the nearest of that site and its H. r²SCAN and LAK are meta-GGAs, and HSE06 is a screened hybrid. A shift is a core electron's binding energy, as XPS sees it, less its element's mean in the perfect cell. An initial-state shift has no hole, and is that of the depth of r²SCAN's 1s level, for the metals too. A shift with the hole comes from the cost in total energy of taking an electron from one atom's O 1s, In 3d, Ga 2p or Zn 2p shell and out of the cell, while the valence electrons relax, without spin, and the atoms and the other core electrons are held. That cost less the 1s level's depth is set against its mean over eight O, or two atoms of that metal, drawn at random from the perfect cell, and the difference is added to the initial-state shift. A defect's cell is aligned with the perfect one on the levels of the half of the atoms that lie furthest from the defect. The atoms described are any hydroxyl's O, the nearest metal to any H on metal and, where electrons are trapped, the nearby metal or pair of metals whose spheres gain most s electrons in r²SCAN. Beside an H, those must also match the metals that hold the electrons in our DFT code. If that leaves no O or no metal, the most changed one is added, which is that within 4 Å whose 1s level the defect moves most, up or down. In, Ga and Zn count as bonded to O within 2.65, 2.35 and 2.5 Å, and to H within 2.45, 2.2 and 2.25, and H to O within 1.3. An initial-state shift can have the wrong sign beside a defect: in our first 450 or so defects, r²SCAN's hole added 0.4 to 1.0 eV at a hydroxyl, and took 0.3 to 1.0 eV from a metal with trapped electrons, 0.2 ± 0.1 from a hydride's metal and 0.1 ± 0.2 from an O beside a vacancy. Beside a charged defect that was alone, with no free carriers, the shifts would be roughly 0.2 eV higher for each positive charge and lower for each negative one, which can be 100% of them, and that isn't added. The few drawn atoms leave the zero of the shifts with a hole unsure by about 0.04 eV, or 8% of a shift of 0.5 eV. In five defects' cells, a cutoff of 600 eV or four k-points moved r²SCAN's shifts by at most 0.01 eV, or 2% of their mean size. Between gases, such shifts were within about 5% of those of PySCF with all electrons, though each metal had only two or three gases. No larger cell was tried, and no second code has repeated a film. Against hydroxyls' measured O 1s shifts in eight crystalline hydroxides and oxyhydroxides, r²SCAN's were 14% (0.16 eV) off on average, mostly too small, which passes our bar of 25%. LAK's and HSE06's were 12% off. In amorphous InGaZnO₄, ZnGa₂O₄ and ZnAl₂O₄, seven separations of O 1s from a metal's line, less the same in that metal's own oxide, were 92% (0.23 eV) off in r²SCAN, which misses that bar, though the sources themselves scatter by 0.1 to 0.3 eV. The shifts of metal–metal bonds in GaSe and InSe had the right sign and were 33% too small, but are too few for a test. No shift at a vacancy or a hydride was checked."], "members": [{"member": "cell 2, site 126, In 11 (4 O and 1 H)", "r²SCAN": 0.11, "LAK": 0.08}, {"member": "cell 4, site 81, In 7 (4 O and 1 H)", "note": "Its form leaves a lasting rearrangement of the film.", "r²SCAN": 0.24, "LAK": 0.23, "HSE06": 0.22}]}, {"quantity": "the In 3d shift of the nearest metal to an H on metal at charge −1 (with two electrons trapped on metals), with the hole, in eV", "methods_and_checks": ["Plane-wave PAW DFT in VASP 6.6.1, with the potentials In_d, Ga_d_GW, Zn, O and H, at 450 eV, in a periodic amorphous cell of about 72 metal atoms, made self-consistent at the one k-point (¼, ¼, ¼). Each run begins with a rough one in PBEsol, which in a charged cell gives a BRMIX warning, as it starts from neutral atoms. Every run is a single point at a structure that r²SCAN relaxed in our DFT code, in a cell that a learned potential had quenched. A defect's structure is a minimum from a search about one site. It needn't be the lowest there, nor its charge the stable one. The cell has one defect for about 100 O, and a uniform background cancels any charge. Its O are matched to the perfect film's by the least movement, which also names any vacant site, and a distance from the defect is from the nearest of that site and its H. r²SCAN and LAK are meta-GGAs, and HSE06 is a screened hybrid. A shift is a core electron's binding energy, as XPS sees it, less its element's mean in the perfect cell. An initial-state shift has no hole, and is that of the depth of r²SCAN's 1s level, for the metals too. A shift with the hole comes from the cost in total energy of taking an electron from one atom's O 1s, In 3d, Ga 2p or Zn 2p shell and out of the cell, while the valence electrons relax, without spin, and the atoms and the other core electrons are held. That cost less the 1s level's depth is set against its mean over eight O, or two atoms of that metal, drawn at random from the perfect cell, and the difference is added to the initial-state shift. A defect's cell is aligned with the perfect one on the levels of the half of the atoms that lie furthest from the defect. The atoms described are any hydroxyl's O, the nearest metal to any H on metal and, where electrons are trapped, the nearby metal or pair of metals whose spheres gain most s electrons in r²SCAN. Beside an H, those must also match the metals that hold the electrons in our DFT code. If that leaves no O or no metal, the most changed one is added, which is that within 4 Å whose 1s level the defect moves most, up or down. In, Ga and Zn count as bonded to O within 2.65, 2.35 and 2.5 Å, and to H within 2.45, 2.2 and 2.25, and H to O within 1.3. An initial-state shift can have the wrong sign beside a defect: in our first 450 or so defects, r²SCAN's hole added 0.4 to 1.0 eV at a hydroxyl, and took 0.3 to 1.0 eV from a metal with trapped electrons, 0.2 ± 0.1 from a hydride's metal and 0.1 ± 0.2 from an O beside a vacancy. Beside a charged defect that was alone, with no free carriers, the shifts would be roughly 0.2 eV higher for each positive charge and lower for each negative one, which can be 100% of them, and that isn't added. The few drawn atoms leave the zero of the shifts with a hole unsure by about 0.04 eV, or 8% of a shift of 0.5 eV. In five defects' cells, a cutoff of 600 eV or four k-points moved r²SCAN's shifts by at most 0.01 eV, or 2% of their mean size. Between gases, such shifts were within about 5% of those of PySCF with all electrons, though each metal had only two or three gases. No larger cell was tried, and no second code has repeated a film. Against hydroxyls' measured O 1s shifts in eight crystalline hydroxides and oxyhydroxides, r²SCAN's were 14% (0.16 eV) off on average, mostly too small, which passes our bar of 25%. LAK's and HSE06's were 12% off. In amorphous InGaZnO₄, ZnGa₂O₄ and ZnAl₂O₄, seven separations of O 1s from a metal's line, less the same in that metal's own oxide, were 92% (0.23 eV) off in r²SCAN, which misses that bar, though the sources themselves scatter by 0.1 to 0.3 eV. The shifts of metal–metal bonds in GaSe and InSe had the right sign and were 33% too small, but are too few for a test. No shift at a vacancy or a hydride was checked."], "members": [{"member": "cell 2, site 126, In 16 (5 O and 1 H)", "note": "Its form lies over another that a wider search found at its site. Its form is of a sort that in HSE06 is almost never as stable as charge +1, except in Ga-rich films with no In.", "r²SCAN": 0.1, "LAK": 0.11, "HSE06": 0.08}, {"member": "cell 6, site 161, from a later search, In 15 (4 O and 1 H)", "note": "Its form is shallow in r²SCAN, and may ionise in a larger cell. Its form is of a sort that in HSE06 is almost never as stable as charge +1, except in Ga-rich films with no In.", "HSE06": -0.15}, {"member": "cell 7, site 89, In 12 (4 O and 1 H)", "note": "Its form is of a sort that in HSE06 is almost never as stable as charge +1, except in Ga-rich films with no In.", "r²SCAN": -0.03, "LAK": -0.06, "HSE06": -0.06}, {"member": "cell 7, site 97, In 5 (4 O and 1 H)", "note": "Its form lies over another that a wider search found at its site. Its form is of a sort that in HSE06 is almost never as stable as charge +1, except in Ga-rich films with no In.", "r²SCAN": 0.02, "LAK": 0.01, "HSE06": 0.01}]}, {"quantity": "the Zn 2p shift of the nearest metal to an H on metal at charge −1 (with two electrons trapped on metals), with the hole, in eV", "methods_and_checks": ["Plane-wave PAW DFT in VASP 6.6.1, with the potentials In_d, Ga_d_GW, Zn, O and H, at 450 eV, in a periodic amorphous cell of about 72 metal atoms, made self-consistent at the one k-point (¼, ¼, ¼). Each run begins with a rough one in PBEsol, which in a charged cell gives a BRMIX warning, as it starts from neutral atoms. Every run is a single point at a structure that r²SCAN relaxed in our DFT code, in a cell that a learned potential had quenched. A defect's structure is a minimum from a search about one site. It needn't be the lowest there, nor its charge the stable one. The cell has one defect for about 100 O, and a uniform background cancels any charge. Its O are matched to the perfect film's by the least movement, which also names any vacant site, and a distance from the defect is from the nearest of that site and its H. r²SCAN and LAK are meta-GGAs, and HSE06 is a screened hybrid. A shift is a core electron's binding energy, as XPS sees it, less its element's mean in the perfect cell. An initial-state shift has no hole, and is that of the depth of r²SCAN's 1s level, for the metals too. A shift with the hole comes from the cost in total energy of taking an electron from one atom's O 1s, In 3d, Ga 2p or Zn 2p shell and out of the cell, while the valence electrons relax, without spin, and the atoms and the other core electrons are held. That cost less the 1s level's depth is set against its mean over eight O, or two atoms of that metal, drawn at random from the perfect cell, and the difference is added to the initial-state shift. A defect's cell is aligned with the perfect one on the levels of the half of the atoms that lie furthest from the defect. The atoms described are any hydroxyl's O, the nearest metal to any H on metal and, where electrons are trapped, the nearby metal or pair of metals whose spheres gain most s electrons in r²SCAN. Beside an H, those must also match the metals that hold the electrons in our DFT code. If that leaves no O or no metal, the most changed one is added, which is that within 4 Å whose 1s level the defect moves most, up or down. In, Ga and Zn count as bonded to O within 2.65, 2.35 and 2.5 Å, and to H within 2.45, 2.2 and 2.25, and H to O within 1.3. An initial-state shift can have the wrong sign beside a defect: in our first 450 or so defects, r²SCAN's hole added 0.4 to 1.0 eV at a hydroxyl, and took 0.3 to 1.0 eV from a metal with trapped electrons, 0.2 ± 0.1 from a hydride's metal and 0.1 ± 0.2 from an O beside a vacancy. Beside a charged defect that was alone, with no free carriers, the shifts would be roughly 0.2 eV higher for each positive charge and lower for each negative one, which can be 100% of them, and that isn't added. The few drawn atoms leave the zero of the shifts with a hole unsure by about 0.04 eV, or 8% of a shift of 0.5 eV. In five defects' cells, a cutoff of 600 eV or four k-points moved r²SCAN's shifts by at most 0.01 eV, or 2% of their mean size. Between gases, such shifts were within about 5% of those of PySCF with all electrons, though each metal had only two or three gases. No larger cell was tried, and no second code has repeated a film. Against hydroxyls' measured O 1s shifts in eight crystalline hydroxides and oxyhydroxides, r²SCAN's were 14% (0.16 eV) off on average, mostly too small, which passes our bar of 25%. LAK's and HSE06's were 12% off. In amorphous InGaZnO₄, ZnGa₂O₄ and ZnAl₂O₄, seven separations of O 1s from a metal's line, less the same in that metal's own oxide, were 92% (0.23 eV) off in r²SCAN, which misses that bar, though the sources themselves scatter by 0.1 to 0.3 eV. The shifts of metal–metal bonds in GaSe and InSe had the right sign and were 33% too small, but are too few for a test. No shift at a vacancy or a hydride was checked."], "members": [{"member": "cell 3, site 106, from a later search, Zn 68 (4 O and 1 H)", "note": "Its form lies over another that a wider search found at its site. Its form is of a sort that in HSE06 is almost never as stable as charge +1, except in Ga-rich films with no In.", "r²SCAN": 0.2, "LAK": 0.24, "HSE06": 0.19}, {"member": "cell 3, site 118, Zn 62 (4 O and 1 H)", "note": "Its form leaves a lasting rearrangement of the film. Its form is of a sort that in HSE06 is almost never as stable as charge +1, except in Ga-rich films with no In.", "r²SCAN": 0.22, "LAK": 0.21, "HSE06": 0.23}, {"member": "cell 3, site 150, Zn 71 (3 O and 1 H)", "note": "Its form is shallow in r²SCAN, and may ionise in a larger cell. Its form is of a sort that in HSE06 is almost never as stable as charge +1, except in Ga-rich films with no In.", "r²SCAN": 0.02, "LAK": 0.0, "HSE06": 0.03}, {"member": "cell 4, site 90, Zn 67 (3 O and 1 H)", "note": "Its form lies over another that a wider search found at its site. Its form is of a sort that in HSE06 is almost never as stable as charge +1, except in Ga-rich films with no In.", "r²SCAN": 0.27, "LAK": 0.25, "HSE06": 0.27}, {"member": "cell 5, site 157, Zn 68 (3 O and 1 H)", "note": "Its form is shallow in r²SCAN, and may ionise in a larger cell. Its form lies over another that a wider search found at its site. Its form is of a sort that in HSE06 is almost never as stable as charge +1, except in Ga-rich films with no In.", "r²SCAN": -0.03, "LAK": -0.1, "HSE06": -0.06}, {"member": "cell 5, site 163, from a later search, Zn 61 (4 O and 1 H)", "note": "Its form lies over another that a wider search found at its site. Its form is of a sort that in HSE06 is almost never as stable as charge +1, except in Ga-rich films with no In.", "r²SCAN": 0.14, "HSE06": 0.09}, {"member": "cell 7, site 159, from a later search, Zn 56 (4 O and 1 H)", "note": "Its form is shallow in r²SCAN, and may ionise in a larger cell. Its form is of a sort that in HSE06 is almost never as stable as charge +1, except in Ga-rich films with no In.", "r²SCAN": -0.44, "LAK": -0.45, "HSE06": -0.48}, {"member": "cell 8, site 113, Zn 57 (3 O and 1 H)", "note": "Its form is of a sort that in HSE06 is almost never as stable as charge +1, except in Ga-rich films with no In.", "r²SCAN": 0.28, "LAK": 0.24, "HSE06": 0.24}, {"member": "cell 8, site 91, Zn 55 (3 O and 1 H)", "note": "Its form is of a sort that in HSE06 is almost never as stable as charge +1, except in Ga-rich films with no In.", "r²SCAN": 0.38, "LAK": 0.34, "HSE06": 0.37}]}, {"quantity": "the Zn 2p shift of the nearest metal to an H on metal at charge +1, with the hole, in eV", "methods_and_checks": ["Plane-wave PAW DFT in VASP 6.6.1, with the potentials In_d, Ga_d_GW, Zn, O and H, at 450 eV, in a periodic amorphous cell of about 72 metal atoms, made self-consistent at the one k-point (¼, ¼, ¼). Each run begins with a rough one in PBEsol, which in a charged cell gives a BRMIX warning, as it starts from neutral atoms. Every run is a single point at a structure that r²SCAN relaxed in our DFT code, in a cell that a learned potential had quenched. A defect's structure is a minimum from a search about one site. It needn't be the lowest there, nor its charge the stable one. The cell has one defect for about 100 O, and a uniform background cancels any charge. Its O are matched to the perfect film's by the least movement, which also names any vacant site, and a distance from the defect is from the nearest of that site and its H. r²SCAN and LAK are meta-GGAs, and HSE06 is a screened hybrid. A shift is a core electron's binding energy, as XPS sees it, less its element's mean in the perfect cell. An initial-state shift has no hole, and is that of the depth of r²SCAN's 1s level, for the metals too. A shift with the hole comes from the cost in total energy of taking an electron from one atom's O 1s, In 3d, Ga 2p or Zn 2p shell and out of the cell, while the valence electrons relax, without spin, and the atoms and the other core electrons are held. That cost less the 1s level's depth is set against its mean over eight O, or two atoms of that metal, drawn at random from the perfect cell, and the difference is added to the initial-state shift. A defect's cell is aligned with the perfect one on the levels of the half of the atoms that lie furthest from the defect. The atoms described are any hydroxyl's O, the nearest metal to any H on metal and, where electrons are trapped, the nearby metal or pair of metals whose spheres gain most s electrons in r²SCAN. Beside an H, those must also match the metals that hold the electrons in our DFT code. If that leaves no O or no metal, the most changed one is added, which is that within 4 Å whose 1s level the defect moves most, up or down. In, Ga and Zn count as bonded to O within 2.65, 2.35 and 2.5 Å, and to H within 2.45, 2.2 and 2.25, and H to O within 1.3. An initial-state shift can have the wrong sign beside a defect: in our first 450 or so defects, r²SCAN's hole added 0.4 to 1.0 eV at a hydroxyl, and took 0.3 to 1.0 eV from a metal with trapped electrons, 0.2 ± 0.1 from a hydride's metal and 0.1 ± 0.2 from an O beside a vacancy. Beside a charged defect that was alone, with no free carriers, the shifts would be roughly 0.2 eV higher for each positive charge and lower for each negative one, which can be 100% of them, and that isn't added. The few drawn atoms leave the zero of the shifts with a hole unsure by about 0.04 eV, or 8% of a shift of 0.5 eV. In five defects' cells, a cutoff of 600 eV or four k-points moved r²SCAN's shifts by at most 0.01 eV, or 2% of their mean size. Between gases, such shifts were within about 5% of those of PySCF with all electrons, though each metal had only two or three gases. No larger cell was tried, and no second code has repeated a film. Against hydroxyls' measured O 1s shifts in eight crystalline hydroxides and oxyhydroxides, r²SCAN's were 14% (0.16 eV) off on average, mostly too small, which passes our bar of 25%. LAK's and HSE06's were 12% off. In amorphous InGaZnO₄, ZnGa₂O₄ and ZnAl₂O₄, seven separations of O 1s from a metal's line, less the same in that metal's own oxide, were 92% (0.23 eV) off in r²SCAN, which misses that bar, though the sources themselves scatter by 0.1 to 0.3 eV. The shifts of metal–metal bonds in GaSe and InSe had the right sign and were 33% too small, but are too few for a test. No shift at a vacancy or a hydride was checked."], "members": [{"member": "cell 3, site 150, Zn 71 (3 O and 1 H)", "note": "Its form leaves a lasting rearrangement of the film. Its form lies over another that a wider search found at its site.", "r²SCAN": -0.27, "LAK": -0.29, "HSE06": -0.28}, {"member": "cell 4, site 90, Zn 67 (3 O and 1 H)", "note": "Its form lies over another that a wider search found at its site.", "LAK": 0.3}, {"member": "cell 5, site 157, Zn 68 (3 O and 1 H)", "r²SCAN": 0.1, "LAK": 0.03, "HSE06": 0.08}, {"member": "cell 8, site 91, Zn 56 (3 O and 1 H)", "note": "Its form leaves a lasting rearrangement of the film.", "r²SCAN": 0.56, "LAK": 0.54, "HSE06": 0.57}]}]}